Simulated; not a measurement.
{"series": "N atoms in place of O in amorphous In–Zn oxide (In:Zn = 1:3)", "what_changes": "the site, named by the metals about the O that was taken out", "about": "These values are gathered from the members' own records, and the series may have further members that aren't given here. A pair of members is compared in the methods that have both. The methods disagree on it if two put it in opposite orders, each by more than any stated margin, and it's otherwise too close to tell if one is within that margin. Signs are counted likewise. A percentage is null where the mean size is within the margin. Agreement between methods doesn't show that they're right.", "quantities": [{"quantity": "the level (+1/−1) from the conduction edge, in eV", "methods_and_checks": ["Plane-wave PAW DFT in our DFT code, in periodic amorphous cells of about 72 metal atoms that a learned potential quenched and r²SCAN relaxed. r²SCAN found the structures, and the hybrids are single points there. DD-PBE0 has 1/ε∞ of exact exchange, and HISS is a double range-separated hybrid. Each site is an O that was chosen at random, apart from its cell's others. \"HSE06, relaxed\" is no single point, but has each structure converged again in HSE06. At each charge DFT relaxed starting structures about the site. Where a first round of those gave a form of the wanted sort, with an even number of electrons, a learned potential proposed more. The lowest form of that sort was taken, which needn't be the lowest in the cell. Where hops were searched, it then settled, step by step, into any lower minimum that it reaches with its charge kept, either over less than 0.2 eV or, if that minimum is no hop away, by a way no higher than its lowest hop. The film wasn't annealed about it. At −1 it's the ion N³⁻ at the chosen O's site, or within 2.5 Å of it. At 0 that N has one hole, and at +1 it's bonded to a neighbouring O, wherever the two then lie. A lone N with two holes, or one that is bonded to several O, wasn't searched. A single hole counts as trapped if two atoms have at least 0.45 of its spin in r²SCAN, by Hirshfeld's moments. r²SCAN tends to spread a hole, and to distort the film too little about it. It may find none where a hybrid would, and the hybrids' single points may bind one too weakly. That, or a missed form, would make the correlation energy U too low. A formation energy has the Fermi level at the same method's conduction edge, counts N from ½N₂ and O from ½O₂ at rest, and has Kumagai and Oba's correction for a charge's images. A level (q/q′) is the Fermi level at which those charges' lowest forms tie. Unless they say otherwise, levels are counted from the same method's conduction edge in the perfect cell, with its atoms at rest, so a positive one is in the band. The valence edge is that cell's highest filled level, and a level under it means that the holes would rather be in the band. Two charges' forms may lie at different places, and what is calculated from both then includes the energy of that move. A site that has no such form, as one that traps nothing, has no value. At 30 sites of ten such defects in three compositions, r²SCAN's search was repeated with up to twice the starts and other random shakes. Of their 55 forms, 51 kept their energy within 0.05 eV. The other four differed by 0.3 to 0.5 eV (20 to 35% of r²SCAN's mean gap), two each way, so a search can miss a lower form. In cells four times as large, relaxed again in r²SCAN at the lower cutoff and with no new search, 55 formation energies moved by 0.13 eV, and 39 levels by 0.12 (root mean squares; both about 9% of that gap). Those of charged added O, of two holes and of two trapped electrons moved by up to 0.5. At the same structures, 16 r²SCAN levels differed in VASP by 0.04 eV, and 47 formation energies by 0.08 (root mean squares; 3 and 6% of that gap). From each method's conduction edge, 27 two-electron levels of added O, and of N, F or Cl in an O's place, lay on average 0.60 eV higher in r²SCAN than in the RPA with G₀W₀'s edge, and 0.42 higher in HSE06 (20 and 14% of G₀W₀'s gap). DD-PBE0's and HISS's differed from the RPA's by 2 and 4% of it (root mean squares). No energy or level of this defect in an amorphous film was compared with a measurement, so those and their trends with composition are unchecked. In crystals, the enthalpies of making Zn₃N₂, GaN and InN from their metals' oxides and N₂, with O₂ given off, were compared with measured ones, at 298 K and with r²SCAN's harmonic modes. HSE06's were 8% too low (0.39 eV for each N; a root mean square), which misses our bar of 0.2 eV, DD-PBE0's 8%, r²SCAN's 6% and HISS's 3%. HSE06's changes between metals were off by 22% of the measured changes, within our bar of 50%. In crystalline ZnO, the (0/−1) level's depth under the conduction edge was compared with a measured optical threshold. HSE06's was 45% too shallow (0.95 eV), which misses our bar of 0.3 eV, r²SCAN's 72%, DD-PBE0's 30% and HISS's 27%, though a threshold can overstate a level's depth. There HSE06 puts most of the neutral form's hole on N, as is observed. The level's change between oxides is unchecked. HSE06's gap of amorphous InGaZnO₄ is 21% under measured ones, and DD-PBE0's and HISS's are 8 to 9% over."], "members": [{"member": "cell 1, site 129 (In3Zn)", "r²SCAN": -0.32, "HSE06": -0.51, "DD-PBE0": -0.83, "HISS": -0.96, "HSE06, relaxed": -0.54}, {"member": "cell 1, site 89 (InZn3)", "r²SCAN": -0.48, "HSE06": -0.67, "DD-PBE0": -0.99, "HISS": -1.17, "HSE06, relaxed": -0.69}, {"member": "cell 2, site 130 (InZn3)", "r²SCAN": -0.57, "HSE06": -0.74, "DD-PBE0": -1.05, "HISS": -1.18, "HSE06, relaxed": -0.76}, {"member": "cell 2, site 141 (InZn3)", "r²SCAN": -0.88, "HSE06": -1.04, "DD-PBE0": -1.35, "HISS": -1.41, "HSE06, relaxed": -1.05}, {"member": "cell 3, site 134 (InZn3)", "r²SCAN": -0.36, "HSE06": -0.51, "DD-PBE0": -0.83, "HISS": -0.89, "HSE06, relaxed": -0.53}, {"member": "cell 3, site 77 (In2Zn2)", "note": "Its charges' forms lie 2.1 Å apart.", "r²SCAN": -0.59, "HSE06": -0.76, "DD-PBE0": -1.07, "HISS": -1.08, "HSE06, relaxed": -0.78}, {"member": "cell 4, site 100 (InZn3)", "r²SCAN": -0.55, "HSE06": -0.75, "DD-PBE0": -1.06, "HISS": -1.21, "HSE06, relaxed": -0.76}, {"member": "cell 4, site 120 (In2Zn2)", "r²SCAN": -0.96, "HSE06": -1.15, "DD-PBE0": -1.47, "HISS": -1.56, "HSE06, relaxed": -1.17}, {"member": "cell 5, site 138 (In3Zn)", "r²SCAN": 0.32, "HSE06": 0.08, "DD-PBE0": -0.23, "HISS": -0.34, "HSE06, relaxed": 0.06}, {"member": "cell 5, site 72 (Zn4)", "r²SCAN": -0.8, "HSE06": -0.96, "DD-PBE0": -1.27, "HISS": -1.41, "HSE06, relaxed": -0.98}, {"member": "cell 6, site 104 (Zn4)", "note": "One of its forms is shallow in r²SCAN.", "r²SCAN": -0.03, "HSE06": -0.19, "DD-PBE0": -0.5, "HISS": -0.57, "HSE06, relaxed": -0.21}, {"member": "cell 6, site 146 (InZn3)", "r²SCAN": -0.25, "HSE06": -0.43, "DD-PBE0": -0.74, "HISS": -0.9, "HSE06, relaxed": -0.45}, {"member": "cell 7, site 129 (InZn3)", "note": "One of its forms is shallow in r²SCAN.", "r²SCAN": -0.41, "HSE06": -0.63, "DD-PBE0": -0.94, "HISS": -1.06, "HSE06, relaxed": -0.66}, {"member": "cell 7, site 131 (InZn3)", "r²SCAN": -0.33, "HSE06": -0.53, "DD-PBE0": -0.84, "HISS": -0.89, "HSE06, relaxed": -0.55}], "agreement": {"margin": 0.05, "all methods": {"on_each_member's_sign": {"agree": 12, "disagree": 1, "too_close_to_tell": 1}, "on_each_pair's_order": {"agree": 76, "disagree": 1, "too_close_to_tell": 14}}, "HSE06 against r²SCAN": {"on_each_member's_sign": {"agree": 13, "disagree": 0, "too_close_to_tell": 1}, "on_each_pair's_order": {"agree": 83, "disagree": 0, "too_close_to_tell": 8}, "mean_difference": -0.184, "mean_absolute_difference_as_percent_of_the_mean_size": 37.7, "mean_absolute_difference_in_changes_between_members_as_percent_of_their_mean_size": 7.6}, "DD-PBE0 against r²SCAN": {"on_each_member's_sign": {"agree": 12, "disagree": 1, "too_close_to_tell": 1}, "on_each_pair's_order": {"agree": 83, "disagree": 0, "too_close_to_tell": 8}, "mean_difference": -0.497, "mean_absolute_difference_as_percent_of_the_mean_size": 101.6, "mean_absolute_difference_in_changes_between_members_as_percent_of_their_mean_size": 7.5}, "HISS against r²SCAN": {"on_each_member's_sign": {"agree": 12, "disagree": 1, "too_close_to_tell": 1}, "on_each_pair's_order": {"agree": 77, "disagree": 1, "too_close_to_tell": 13}, "mean_difference": -0.601, "mean_absolute_difference_as_percent_of_the_mean_size": 122.9, "mean_absolute_difference_in_changes_between_members_as_percent_of_their_mean_size": 18.9}, "HSE06, relaxed against r²SCAN": {"on_each_member's_sign": {"agree": 13, "disagree": 0, "too_close_to_tell": 1}, "on_each_pair's_order": {"agree": 83, "disagree": 0, "too_close_to_tell": 8}, "mean_difference": -0.204, "mean_absolute_difference_as_percent_of_the_mean_size": 41.8, "mean_absolute_difference_in_changes_between_members_as_percent_of_their_mean_size": 8.2}}}, {"quantity": "the level (+1/0) from the conduction edge, in eV", "methods_and_checks": ["Plane-wave PAW DFT in our DFT code, in periodic amorphous cells of about 72 metal atoms that a learned potential quenched and r²SCAN relaxed. r²SCAN found the structures, and the hybrids are single points there. DD-PBE0 has 1/ε∞ of exact exchange, and HISS is a double range-separated hybrid. Each site is an O that was chosen at random, apart from its cell's others. \"HSE06, relaxed\" is no single point, but has each structure converged again in HSE06. At each charge DFT relaxed starting structures about the site. Where a first round of those gave a form of the wanted sort, with an even number of electrons, a learned potential proposed more. The lowest form of that sort was taken, which needn't be the lowest in the cell. Where hops were searched, it then settled, step by step, into any lower minimum that it reaches with its charge kept, either over less than 0.2 eV or, if that minimum is no hop away, by a way no higher than its lowest hop. The film wasn't annealed about it. At −1 it's the ion N³⁻ at the chosen O's site, or within 2.5 Å of it. At 0 that N has one hole, and at +1 it's bonded to a neighbouring O, wherever the two then lie. A lone N with two holes, or one that is bonded to several O, wasn't searched. A single hole counts as trapped if two atoms have at least 0.45 of its spin in r²SCAN, by Hirshfeld's moments. r²SCAN tends to spread a hole, and to distort the film too little about it. It may find none where a hybrid would, and the hybrids' single points may bind one too weakly. That, or a missed form, would make the correlation energy U too low. A formation energy has the Fermi level at the same method's conduction edge, counts N from ½N₂ and O from ½O₂ at rest, and has Kumagai and Oba's correction for a charge's images. A level (q/q′) is the Fermi level at which those charges' lowest forms tie. Unless they say otherwise, levels are counted from the same method's conduction edge in the perfect cell, with its atoms at rest, so a positive one is in the band. The valence edge is that cell's highest filled level, and a level under it means that the holes would rather be in the band. Two charges' forms may lie at different places, and what is calculated from both then includes the energy of that move. A site that has no such form, as one that traps nothing, has no value. At 30 sites of ten such defects in three compositions, r²SCAN's search was repeated with up to twice the starts and other random shakes. Of their 55 forms, 51 kept their energy within 0.05 eV. The other four differed by 0.3 to 0.5 eV (20 to 35% of r²SCAN's mean gap), two each way, so a search can miss a lower form. In cells four times as large, relaxed again in r²SCAN at the lower cutoff and with no new search, 55 formation energies moved by 0.13 eV, and 39 levels by 0.12 (root mean squares; both about 9% of that gap). Those of charged added O, of two holes and of two trapped electrons moved by up to 0.5. At the same structures, 16 r²SCAN levels differed in VASP by 0.04 eV, and 47 formation energies by 0.08 (root mean squares; 3 and 6% of that gap). From each method's conduction edge, 27 two-electron levels of added O, and of N, F or Cl in an O's place, lay on average 0.60 eV higher in r²SCAN than in the RPA with G₀W₀'s edge, and 0.42 higher in HSE06 (20 and 14% of G₀W₀'s gap). DD-PBE0's and HISS's differed from the RPA's by 2 and 4% of it (root mean squares). No energy or level of this defect in an amorphous film was compared with a measurement, so those and their trends with composition are unchecked. In crystals, the enthalpies of making Zn₃N₂, GaN and InN from their metals' oxides and N₂, with O₂ given off, were compared with measured ones, at 298 K and with r²SCAN's harmonic modes. HSE06's were 8% too low (0.39 eV for each N; a root mean square), which misses our bar of 0.2 eV, DD-PBE0's 8%, r²SCAN's 6% and HISS's 3%. HSE06's changes between metals were off by 22% of the measured changes, within our bar of 50%. In crystalline ZnO, the (0/−1) level's depth under the conduction edge was compared with a measured optical threshold. HSE06's was 45% too shallow (0.95 eV), which misses our bar of 0.3 eV, r²SCAN's 72%, DD-PBE0's 30% and HISS's 27%, though a threshold can overstate a level's depth. There HSE06 puts most of the neutral form's hole on N, as is observed. The level's change between oxides is unchecked. HSE06's gap of amorphous InGaZnO₄ is 21% under measured ones, and DD-PBE0's and HISS's are 8 to 9% over."], "members": [{"member": "cell 1, site 129 (In3Zn)", "r²SCAN": -0.51, "HSE06": -0.62, "DD-PBE0": -0.95, "HISS": -1.28, "HSE06, relaxed": -0.65}, {"member": "cell 1, site 89 (InZn3)", "r²SCAN": -0.63, "HSE06": -0.6, "DD-PBE0": -0.92, "HISS": -1.23, "HSE06, relaxed": -0.62}, {"member": "cell 2, site 130 (InZn3)", "r²SCAN": -0.66, "HSE06": -0.5, "DD-PBE0": -0.81, "HISS": -0.89, "HSE06, relaxed": -0.54}, {"member": "cell 2, site 141 (InZn3)", "r²SCAN": -1.04, "HSE06": -0.95, "DD-PBE0": -1.26, "HISS": -1.35, "HSE06, relaxed": -0.97}, {"member": "cell 3, site 134 (InZn3)", "r²SCAN": -0.4, "HSE06": -0.31, "DD-PBE0": -0.62, "HISS": -0.69, "HSE06, relaxed": -0.34}, {"member": "cell 3, site 77 (In2Zn2)", "note": "Its charges' forms lie 2.1 Å apart.", "r²SCAN": -0.62, "HSE06": -0.55, "DD-PBE0": -0.87, "HISS": -0.83, "HSE06, relaxed": -0.57}, {"member": "cell 4, site 100 (InZn3)", "r²SCAN": -0.68, "HSE06": -0.63, "DD-PBE0": -0.94, "HISS": -1.12, "HSE06, relaxed": -0.65}, {"member": "cell 4, site 120 (In2Zn2)", "r²SCAN": -1.18, "HSE06": -1.13, "DD-PBE0": -1.45, "HISS": -1.62, "HSE06, relaxed": -1.15}, {"member": "cell 5, site 138 (In3Zn)", "r²SCAN": 0.55, "HSE06": 0.46, "DD-PBE0": 0.14, "HISS": -0.08, "HSE06, relaxed": 0.44}, {"member": "cell 5, site 72 (Zn4)", "r²SCAN": -1.19, "HSE06": -1.09, "DD-PBE0": -1.41, "HISS": -1.63, "HSE06, relaxed": -1.14}, {"member": "cell 6, site 104 (Zn4)", "r²SCAN": -0.1, "HSE06": -0.08, "DD-PBE0": -0.4, "HISS": -0.59, "HSE06, relaxed": -0.1}, {"member": "cell 6, site 146 (InZn3)", "r²SCAN": -0.24, "HSE06": -0.3, "DD-PBE0": -0.63, "HISS": -0.98, "HSE06, relaxed": -0.31}, {"member": "cell 7, site 129 (InZn3)", "note": "One of its forms is shallow in r²SCAN.", "r²SCAN": -0.72, "HSE06": -0.76, "DD-PBE0": -1.08, "HISS": -1.31, "HSE06, relaxed": -0.79}, {"member": "cell 7, site 131 (InZn3)", "r²SCAN": -0.47, "HSE06": -0.44, "DD-PBE0": -0.74, "HISS": -0.83, "HSE06, relaxed": -0.51}], "agreement": {"margin": 0.05, "all methods": {"on_each_member's_sign": {"agree": 13, "disagree": 1}, "on_each_pair's_order": {"agree": 71, "disagree": 8, "too_close_to_tell": 12}}, "HSE06 against r²SCAN": {"on_each_member's_sign": {"agree": 14, "disagree": 0}, "on_each_pair's_order": {"agree": 78, "disagree": 2, "too_close_to_tell": 11}, "mean_difference": 0.0279, "mean_absolute_difference_as_percent_of_the_mean_size": 11.0, "mean_absolute_difference_in_changes_between_members_as_percent_of_their_mean_size": 18.0}, "DD-PBE0 against r²SCAN": {"on_each_member's_sign": {"agree": 14, "disagree": 0}, "on_each_pair's_order": {"agree": 78, "disagree": 2, "too_close_to_tell": 11}, "mean_difference": -0.289, "mean_absolute_difference_as_percent_of_the_mean_size": 45.1, "mean_absolute_difference_in_changes_between_members_as_percent_of_their_mean_size": 19.2}, "HISS against r²SCAN": {"on_each_member's_sign": {"agree": 13, "disagree": 1}, "on_each_pair's_order": {"agree": 72, "disagree": 7, "too_close_to_tell": 12}, "mean_difference": -0.467, "mean_absolute_difference_as_percent_of_the_mean_size": 72.7, "mean_absolute_difference_in_changes_between_members_as_percent_of_their_mean_size": 42.4}, "HSE06, relaxed against r²SCAN": {"on_each_member's_sign": {"agree": 14, "disagree": 0}, "on_each_pair's_order": {"agree": 77, "disagree": 2, "too_close_to_tell": 12}, "mean_difference": -0.000714, "mean_absolute_difference_as_percent_of_the_mean_size": 9.5, "mean_absolute_difference_in_changes_between_members_as_percent_of_their_mean_size": 17.4}}}, {"quantity": "the level (0/−1) from the conduction edge, in eV", "methods_and_checks": ["Plane-wave PAW DFT in our DFT code, in periodic amorphous cells of about 72 metal atoms that a learned potential quenched and r²SCAN relaxed. r²SCAN found the structures, and the hybrids are single points there. DD-PBE0 has 1/ε∞ of exact exchange, and HISS is a double range-separated hybrid. Each site is an O that was chosen at random, apart from its cell's others. \"HSE06, relaxed\" is no single point, but has each structure converged again in HSE06. At each charge DFT relaxed starting structures about the site. Where a first round of those gave a form of the wanted sort, with an even number of electrons, a learned potential proposed more. The lowest form of that sort was taken, which needn't be the lowest in the cell. Where hops were searched, it then settled, step by step, into any lower minimum that it reaches with its charge kept, either over less than 0.2 eV or, if that minimum is no hop away, by a way no higher than its lowest hop. The film wasn't annealed about it. At −1 it's the ion N³⁻ at the chosen O's site, or within 2.5 Å of it. At 0 that N has one hole, and at +1 it's bonded to a neighbouring O, wherever the two then lie. A lone N with two holes, or one that is bonded to several O, wasn't searched. A single hole counts as trapped if two atoms have at least 0.45 of its spin in r²SCAN, by Hirshfeld's moments. r²SCAN tends to spread a hole, and to distort the film too little about it. It may find none where a hybrid would, and the hybrids' single points may bind one too weakly. That, or a missed form, would make the correlation energy U too low. A formation energy has the Fermi level at the same method's conduction edge, counts N from ½N₂ and O from ½O₂ at rest, and has Kumagai and Oba's correction for a charge's images. A level (q/q′) is the Fermi level at which those charges' lowest forms tie. Unless they say otherwise, levels are counted from the same method's conduction edge in the perfect cell, with its atoms at rest, so a positive one is in the band. The valence edge is that cell's highest filled level, and a level under it means that the holes would rather be in the band. Two charges' forms may lie at different places, and what is calculated from both then includes the energy of that move. A site that has no such form, as one that traps nothing, has no value. At 30 sites of ten such defects in three compositions, r²SCAN's search was repeated with up to twice the starts and other random shakes. Of their 55 forms, 51 kept their energy within 0.05 eV. The other four differed by 0.3 to 0.5 eV (20 to 35% of r²SCAN's mean gap), two each way, so a search can miss a lower form. In cells four times as large, relaxed again in r²SCAN at the lower cutoff and with no new search, 55 formation energies moved by 0.13 eV, and 39 levels by 0.12 (root mean squares; both about 9% of that gap). Those of charged added O, of two holes and of two trapped electrons moved by up to 0.5. At the same structures, 16 r²SCAN levels differed in VASP by 0.04 eV, and 47 formation energies by 0.08 (root mean squares; 3 and 6% of that gap). From each method's conduction edge, 27 two-electron levels of added O, and of N, F or Cl in an O's place, lay on average 0.60 eV higher in r²SCAN than in the RPA with G₀W₀'s edge, and 0.42 higher in HSE06 (20 and 14% of G₀W₀'s gap). DD-PBE0's and HISS's differed from the RPA's by 2 and 4% of it (root mean squares). No energy or level of this defect in an amorphous film was compared with a measurement, so those and their trends with composition are unchecked. In crystals, the enthalpies of making Zn₃N₂, GaN and InN from their metals' oxides and N₂, with O₂ given off, were compared with measured ones, at 298 K and with r²SCAN's harmonic modes. HSE06's were 8% too low (0.39 eV for each N; a root mean square), which misses our bar of 0.2 eV, DD-PBE0's 8%, r²SCAN's 6% and HISS's 3%. HSE06's changes between metals were off by 22% of the measured changes, within our bar of 50%. In crystalline ZnO, the (0/−1) level's depth under the conduction edge was compared with a measured optical threshold. HSE06's was 45% too shallow (0.95 eV), which misses our bar of 0.3 eV, r²SCAN's 72%, DD-PBE0's 30% and HISS's 27%, though a threshold can overstate a level's depth. There HSE06 puts most of the neutral form's hole on N, as is observed. The level's change between oxides is unchecked. HSE06's gap of amorphous InGaZnO₄ is 21% under measured ones, and DD-PBE0's and HISS's are 8 to 9% over."], "members": [{"member": "cell 1, site 129 (In3Zn)", "r²SCAN": -0.13, "HSE06": -0.4, "DD-PBE0": -0.7, "HISS": -0.64, "HSE06, relaxed": -0.43}, {"member": "cell 1, site 89 (InZn3)", "r²SCAN": -0.33, "HSE06": -0.74, "DD-PBE0": -1.05, "HISS": -1.11, "HSE06, relaxed": -0.76}, {"member": "cell 2, site 130 (InZn3)", "r²SCAN": -0.49, "HSE06": -0.97, "DD-PBE0": -1.29, "HISS": -1.47, "HSE06, relaxed": -0.98}, {"member": "cell 2, site 141 (InZn3)", "r²SCAN": -0.71, "HSE06": -1.13, "DD-PBE0": -1.44, "HISS": -1.47, "HSE06, relaxed": -1.13}, {"member": "cell 3, site 134 (InZn3)", "r²SCAN": -0.33, "HSE06": -0.72, "DD-PBE0": -1.04, "HISS": -1.1, "HSE06, relaxed": -0.72}, {"member": "cell 3, site 77 (In2Zn2)", "r²SCAN": -0.57, "HSE06": -0.97, "DD-PBE0": -1.28, "HISS": -1.33, "HSE06, relaxed": -0.99}, {"member": "cell 4, site 100 (InZn3)", "r²SCAN": -0.43, "HSE06": -0.87, "DD-PBE0": -1.19, "HISS": -1.3, "HSE06, relaxed": -0.87}, {"member": "cell 4, site 120 (In2Zn2)", "r²SCAN": -0.75, "HSE06": -1.17, "DD-PBE0": -1.48, "HISS": -1.5, "HSE06, relaxed": -1.19}, {"member": "cell 5, site 138 (In3Zn)", "r²SCAN": 0.08, "HSE06": -0.31, "DD-PBE0": -0.61, "HISS": -0.61, "HSE06, relaxed": -0.33}, {"member": "cell 5, site 72 (Zn4)", "r²SCAN": -0.41, "HSE06": -0.82, "DD-PBE0": -1.13, "HISS": -1.19, "HSE06, relaxed": -0.82}, {"member": "cell 6, site 104 (Zn4)", "note": "One of its forms is shallow in r²SCAN.", "r²SCAN": 0.05, "HSE06": -0.3, "DD-PBE0": -0.6, "HISS": -0.55, "HSE06, relaxed": -0.32}, {"member": "cell 6, site 146 (InZn3)", "r²SCAN": -0.25, "HSE06": -0.55, "DD-PBE0": -0.86, "HISS": -0.83, "HSE06, relaxed": -0.58}, {"member": "cell 7, site 129 (InZn3)", "note": "One of its forms is shallow in r²SCAN.", "r²SCAN": -0.1, "HSE06": -0.5, "DD-PBE0": -0.81, "HISS": -0.81, "HSE06, relaxed": -0.53}, {"member": "cell 7, site 131 (InZn3)", "r²SCAN": -0.19, "HSE06": -0.61, "DD-PBE0": -0.93, "HISS": -0.96, "HSE06, relaxed": -0.6}], "agreement": {"margin": 0.05, "all methods": {"on_each_member's_sign": {"agree": 12, "disagree": 1, "too_close_to_tell": 1}, "on_each_pair's_order": {"agree": 79, "disagree": 2, "too_close_to_tell": 10}}, "HSE06 against r²SCAN": {"on_each_member's_sign": {"agree": 12, "disagree": 1, "too_close_to_tell": 1}, "on_each_pair's_order": {"agree": 83, "disagree": 1, "too_close_to_tell": 7}, "mean_difference": -0.393, "mean_absolute_difference_as_percent_of_the_mean_size": 114.1, "mean_absolute_difference_in_changes_between_members_as_percent_of_their_mean_size": 19.2}, "DD-PBE0 against r²SCAN": {"on_each_member's_sign": {"agree": 12, "disagree": 1, "too_close_to_tell": 1}, "on_each_pair's_order": {"agree": 83, "disagree": 1, "too_close_to_tell": 7}, "mean_difference": -0.704, "mean_absolute_difference_as_percent_of_the_mean_size": 204.4, "mean_absolute_difference_in_changes_between_members_as_percent_of_their_mean_size": 21.3}, "HISS against r²SCAN": {"on_each_member's_sign": {"agree": 12, "disagree": 1, "too_close_to_tell": 1}, "on_each_pair's_order": {"agree": 79, "disagree": 2, "too_close_to_tell": 10}, "mean_difference": -0.736, "mean_absolute_difference_as_percent_of_the_mean_size": 213.9, "mean_absolute_difference_in_changes_between_members_as_percent_of_their_mean_size": 43.2}, "HSE06, relaxed against r²SCAN": {"on_each_member's_sign": {"agree": 12, "disagree": 1, "too_close_to_tell": 1}, "on_each_pair's_order": {"agree": 83, "disagree": 0, "too_close_to_tell": 8}, "mean_difference": -0.406, "mean_absolute_difference_as_percent_of_the_mean_size": 118.0, "mean_absolute_difference_in_changes_between_members_as_percent_of_their_mean_size": 17.2}}}, {"quantity": "the level (+1/−1) over the valence edge, in eV", "methods_and_checks": ["Plane-wave PAW DFT in our DFT code, in periodic amorphous cells of about 72 metal atoms that a learned potential quenched and r²SCAN relaxed. r²SCAN found the structures, and the hybrids are single points there. DD-PBE0 has 1/ε∞ of exact exchange, and HISS is a double range-separated hybrid. Each site is an O that was chosen at random, apart from its cell's others. \"HSE06, relaxed\" is no single point, but has each structure converged again in HSE06. At each charge DFT relaxed starting structures about the site. Where a first round of those gave a form of the wanted sort, with an even number of electrons, a learned potential proposed more. The lowest form of that sort was taken, which needn't be the lowest in the cell. Where hops were searched, it then settled, step by step, into any lower minimum that it reaches with its charge kept, either over less than 0.2 eV or, if that minimum is no hop away, by a way no higher than its lowest hop. The film wasn't annealed about it. At −1 it's the ion N³⁻ at the chosen O's site, or within 2.5 Å of it. At 0 that N has one hole, and at +1 it's bonded to a neighbouring O, wherever the two then lie. A lone N with two holes, or one that is bonded to several O, wasn't searched. A single hole counts as trapped if two atoms have at least 0.45 of its spin in r²SCAN, by Hirshfeld's moments. r²SCAN tends to spread a hole, and to distort the film too little about it. It may find none where a hybrid would, and the hybrids' single points may bind one too weakly. That, or a missed form, would make the correlation energy U too low. A formation energy has the Fermi level at the same method's conduction edge, counts N from ½N₂ and O from ½O₂ at rest, and has Kumagai and Oba's correction for a charge's images. A level (q/q′) is the Fermi level at which those charges' lowest forms tie. Unless they say otherwise, levels are counted from the same method's conduction edge in the perfect cell, with its atoms at rest, so a positive one is in the band. The valence edge is that cell's highest filled level, and a level under it means that the holes would rather be in the band. Two charges' forms may lie at different places, and what is calculated from both then includes the energy of that move. A site that has no such form, as one that traps nothing, has no value. At 30 sites of ten such defects in three compositions, r²SCAN's search was repeated with up to twice the starts and other random shakes. Of their 55 forms, 51 kept their energy within 0.05 eV. The other four differed by 0.3 to 0.5 eV (20 to 35% of r²SCAN's mean gap), two each way, so a search can miss a lower form. In cells four times as large, relaxed again in r²SCAN at the lower cutoff and with no new search, 55 formation energies moved by 0.13 eV, and 39 levels by 0.12 (root mean squares; both about 9% of that gap). Those of charged added O, of two holes and of two trapped electrons moved by up to 0.5. At the same structures, 16 r²SCAN levels differed in VASP by 0.04 eV, and 47 formation energies by 0.08 (root mean squares; 3 and 6% of that gap). From each method's conduction edge, 27 two-electron levels of added O, and of N, F or Cl in an O's place, lay on average 0.60 eV higher in r²SCAN than in the RPA with G₀W₀'s edge, and 0.42 higher in HSE06 (20 and 14% of G₀W₀'s gap). DD-PBE0's and HISS's differed from the RPA's by 2 and 4% of it (root mean squares). No energy or level of this defect in an amorphous film was compared with a measurement, so those and their trends with composition are unchecked. In crystals, the enthalpies of making Zn₃N₂, GaN and InN from their metals' oxides and N₂, with O₂ given off, were compared with measured ones, at 298 K and with r²SCAN's harmonic modes. HSE06's were 8% too low (0.39 eV for each N; a root mean square), which misses our bar of 0.2 eV, DD-PBE0's 8%, r²SCAN's 6% and HISS's 3%. HSE06's changes between metals were off by 22% of the measured changes, within our bar of 50%. In crystalline ZnO, the (0/−1) level's depth under the conduction edge was compared with a measured optical threshold. HSE06's was 45% too shallow (0.95 eV), which misses our bar of 0.3 eV, r²SCAN's 72%, DD-PBE0's 30% and HISS's 27%, though a threshold can overstate a level's depth. There HSE06 puts most of the neutral form's hole on N, as is observed. The level's change between oxides is unchecked. HSE06's gap of amorphous InGaZnO₄ is 21% under measured ones, and DD-PBE0's and HISS's are 8 to 9% over."], "members": [{"member": "cell 1, site 129 (In3Zn)", "r²SCAN": 0.63, "HSE06": 1.56, "DD-PBE0": 1.95, "HISS": 2.01, "HSE06, relaxed": 1.58}, {"member": "cell 1, site 89 (InZn3)", "r²SCAN": 0.47, "HSE06": 1.4, "DD-PBE0": 1.79, "HISS": 1.8, "HSE06, relaxed": 1.43}, {"member": "cell 2, site 130 (InZn3)", "r²SCAN": 0.3, "HSE06": 1.24, "DD-PBE0": 1.63, "HISS": 1.68, "HSE06, relaxed": 1.26}, {"member": "cell 2, site 141 (InZn3)", "r²SCAN": -0.01, "HSE06": 0.94, "DD-PBE0": 1.33, "HISS": 1.45, "HSE06, relaxed": 0.97}, {"member": "cell 3, site 134 (InZn3)", "r²SCAN": 0.6, "HSE06": 1.56, "DD-PBE0": 1.96, "HISS": 2.05, "HSE06, relaxed": 1.6}, {"member": "cell 3, site 77 (In2Zn2)", "note": "Its charges' forms lie 2.1 Å apart.", "r²SCAN": 0.37, "HSE06": 1.32, "DD-PBE0": 1.71, "HISS": 1.87, "HSE06, relaxed": 1.35}, {"member": "cell 4, site 100 (InZn3)", "r²SCAN": 0.46, "HSE06": 1.39, "DD-PBE0": 1.79, "HISS": 1.83, "HSE06, relaxed": 1.42}, {"member": "cell 4, site 120 (In2Zn2)", "r²SCAN": 0.05, "HSE06": 0.99, "DD-PBE0": 1.38, "HISS": 1.47, "HSE06, relaxed": 1.01}, {"member": "cell 5, site 138 (In3Zn)", "r²SCAN": 1.33, "HSE06": 2.21, "DD-PBE0": 2.61, "HISS": 2.68, "HSE06, relaxed": 2.23}, {"member": "cell 5, site 72 (Zn4)", "r²SCAN": 0.21, "HSE06": 1.18, "DD-PBE0": 1.57, "HISS": 1.61, "HSE06, relaxed": 1.19}, {"member": "cell 6, site 104 (Zn4)", "note": "One of its forms is shallow in r²SCAN.", "r²SCAN": 0.92, "HSE06": 1.89, "DD-PBE0": 2.28, "HISS": 2.39, "HSE06, relaxed": 1.9}, {"member": "cell 6, site 146 (InZn3)", "r²SCAN": 0.7, "HSE06": 1.65, "DD-PBE0": 2.04, "HISS": 2.06, "HSE06, relaxed": 1.67}, {"member": "cell 7, site 129 (InZn3)", "note": "One of its forms is shallow in r²SCAN.", "r²SCAN": 0.42, "HSE06": 1.3, "DD-PBE0": 1.7, "HISS": 1.75, "HSE06, relaxed": 1.33}, {"member": "cell 7, site 131 (InZn3)", "r²SCAN": 0.51, "HSE06": 1.41, "DD-PBE0": 1.8, "HISS": 1.92, "HSE06, relaxed": 1.43}], "agreement": {"margin": 0.05, "all methods": {"on_each_member's_sign": {"agree": 12, "disagree": 0, "too_close_to_tell": 2}, "on_each_pair's_order": {"agree": 78, "disagree": 1, "too_close_to_tell": 12}}, "HSE06 against r²SCAN": {"on_each_member's_sign": {"agree": 12, "disagree": 0, "too_close_to_tell": 2}, "on_each_pair's_order": {"agree": 83, "disagree": 0, "too_close_to_tell": 8}, "mean_difference": 0.934, "mean_absolute_difference_as_percent_of_the_mean_size": 187.4, "mean_absolute_difference_in_changes_between_members_as_percent_of_their_mean_size": 8.5}, "DD-PBE0 against r²SCAN": {"on_each_member's_sign": {"agree": 12, "disagree": 0, "too_close_to_tell": 2}, "on_each_pair's_order": {"agree": 83, "disagree": 0, "too_close_to_tell": 8}, "mean_difference": 1.33, "mean_absolute_difference_as_percent_of_the_mean_size": 266.2, "mean_absolute_difference_in_changes_between_members_as_percent_of_their_mean_size": 8.0}, "HISS against r²SCAN": {"on_each_member's_sign": {"agree": 12, "disagree": 0, "too_close_to_tell": 2}, "on_each_pair's_order": {"agree": 78, "disagree": 1, "too_close_to_tell": 12}, "mean_difference": 1.4, "mean_absolute_difference_as_percent_of_the_mean_size": 280.9, "mean_absolute_difference_in_changes_between_members_as_percent_of_their_mean_size": 16.3}, "HSE06, relaxed against r²SCAN": {"on_each_member's_sign": {"agree": 12, "disagree": 0, "too_close_to_tell": 2}, "on_each_pair's_order": {"agree": 83, "disagree": 0, "too_close_to_tell": 8}, "mean_difference": 0.958, "mean_absolute_difference_as_percent_of_the_mean_size": 192.1, "mean_absolute_difference_in_changes_between_members_as_percent_of_their_mean_size": 8.4}}}, {"quantity": "the level (+1/0) over the valence edge, in eV", "methods_and_checks": ["Plane-wave PAW DFT in our DFT code, in periodic amorphous cells of about 72 metal atoms that a learned potential quenched and r²SCAN relaxed. r²SCAN found the structures, and the hybrids are single points there. DD-PBE0 has 1/ε∞ of exact exchange, and HISS is a double range-separated hybrid. Each site is an O that was chosen at random, apart from its cell's others. \"HSE06, relaxed\" is no single point, but has each structure converged again in HSE06. At each charge DFT relaxed starting structures about the site. Where a first round of those gave a form of the wanted sort, with an even number of electrons, a learned potential proposed more. The lowest form of that sort was taken, which needn't be the lowest in the cell. Where hops were searched, it then settled, step by step, into any lower minimum that it reaches with its charge kept, either over less than 0.2 eV or, if that minimum is no hop away, by a way no higher than its lowest hop. The film wasn't annealed about it. At −1 it's the ion N³⁻ at the chosen O's site, or within 2.5 Å of it. At 0 that N has one hole, and at +1 it's bonded to a neighbouring O, wherever the two then lie. A lone N with two holes, or one that is bonded to several O, wasn't searched. A single hole counts as trapped if two atoms have at least 0.45 of its spin in r²SCAN, by Hirshfeld's moments. r²SCAN tends to spread a hole, and to distort the film too little about it. It may find none where a hybrid would, and the hybrids' single points may bind one too weakly. That, or a missed form, would make the correlation energy U too low. A formation energy has the Fermi level at the same method's conduction edge, counts N from ½N₂ and O from ½O₂ at rest, and has Kumagai and Oba's correction for a charge's images. A level (q/q′) is the Fermi level at which those charges' lowest forms tie. Unless they say otherwise, levels are counted from the same method's conduction edge in the perfect cell, with its atoms at rest, so a positive one is in the band. The valence edge is that cell's highest filled level, and a level under it means that the holes would rather be in the band. Two charges' forms may lie at different places, and what is calculated from both then includes the energy of that move. A site that has no such form, as one that traps nothing, has no value. At 30 sites of ten such defects in three compositions, r²SCAN's search was repeated with up to twice the starts and other random shakes. Of their 55 forms, 51 kept their energy within 0.05 eV. The other four differed by 0.3 to 0.5 eV (20 to 35% of r²SCAN's mean gap), two each way, so a search can miss a lower form. In cells four times as large, relaxed again in r²SCAN at the lower cutoff and with no new search, 55 formation energies moved by 0.13 eV, and 39 levels by 0.12 (root mean squares; both about 9% of that gap). Those of charged added O, of two holes and of two trapped electrons moved by up to 0.5. At the same structures, 16 r²SCAN levels differed in VASP by 0.04 eV, and 47 formation energies by 0.08 (root mean squares; 3 and 6% of that gap). From each method's conduction edge, 27 two-electron levels of added O, and of N, F or Cl in an O's place, lay on average 0.60 eV higher in r²SCAN than in the RPA with G₀W₀'s edge, and 0.42 higher in HSE06 (20 and 14% of G₀W₀'s gap). DD-PBE0's and HISS's differed from the RPA's by 2 and 4% of it (root mean squares). No energy or level of this defect in an amorphous film was compared with a measurement, so those and their trends with composition are unchecked. In crystals, the enthalpies of making Zn₃N₂, GaN and InN from their metals' oxides and N₂, with O₂ given off, were compared with measured ones, at 298 K and with r²SCAN's harmonic modes. HSE06's were 8% too low (0.39 eV for each N; a root mean square), which misses our bar of 0.2 eV, DD-PBE0's 8%, r²SCAN's 6% and HISS's 3%. HSE06's changes between metals were off by 22% of the measured changes, within our bar of 50%. In crystalline ZnO, the (0/−1) level's depth under the conduction edge was compared with a measured optical threshold. HSE06's was 45% too shallow (0.95 eV), which misses our bar of 0.3 eV, r²SCAN's 72%, DD-PBE0's 30% and HISS's 27%, though a threshold can overstate a level's depth. There HSE06 puts most of the neutral form's hole on N, as is observed. The level's change between oxides is unchecked. HSE06's gap of amorphous InGaZnO₄ is 21% under measured ones, and DD-PBE0's and HISS's are 8 to 9% over."], "members": [{"member": "cell 1, site 129 (In3Zn)", "r²SCAN": 0.44, "HSE06": 1.45, "DD-PBE0": 1.83, "HISS": 1.69, "HSE06, relaxed": 1.48}, {"member": "cell 1, site 89 (InZn3)", "r²SCAN": 0.32, "HSE06": 1.47, "DD-PBE0": 1.85, "HISS": 1.74, "HSE06, relaxed": 1.5}, {"member": "cell 2, site 130 (InZn3)", "r²SCAN": 0.21, "HSE06": 1.48, "DD-PBE0": 1.87, "HISS": 1.97, "HSE06, relaxed": 1.48}, {"member": "cell 2, site 141 (InZn3)", "r²SCAN": -0.17, "HSE06": 1.03, "DD-PBE0": 1.42, "HISS": 1.51, "HSE06, relaxed": 1.05}, {"member": "cell 3, site 134 (InZn3)", "r²SCAN": 0.56, "HSE06": 1.77, "DD-PBE0": 2.17, "HISS": 2.25, "HSE06, relaxed": 1.79}, {"member": "cell 3, site 77 (In2Zn2)", "note": "Its charges' forms lie 2.1 Å apart.", "r²SCAN": 0.34, "HSE06": 1.52, "DD-PBE0": 1.92, "HISS": 2.12, "HSE06, relaxed": 1.56}, {"member": "cell 4, site 100 (InZn3)", "r²SCAN": 0.33, "HSE06": 1.51, "DD-PBE0": 1.91, "HISS": 1.92, "HSE06, relaxed": 1.53}, {"member": "cell 4, site 120 (In2Zn2)", "r²SCAN": -0.17, "HSE06": 1.01, "DD-PBE0": 1.4, "HISS": 1.41, "HSE06, relaxed": 1.03}, {"member": "cell 5, site 138 (In3Zn)", "r²SCAN": 1.56, "HSE06": 2.6, "DD-PBE0": 2.99, "HISS": 2.94, "HSE06, relaxed": 2.62}, {"member": "cell 5, site 72 (Zn4)", "r²SCAN": -0.18, "HSE06": 1.04, "DD-PBE0": 1.43, "HISS": 1.39, "HSE06, relaxed": 1.04}, {"member": "cell 6, site 104 (Zn4)", "r²SCAN": 0.84, "HSE06": 2.0, "DD-PBE0": 2.38, "HISS": 2.37, "HSE06, relaxed": 2.01}, {"member": "cell 6, site 146 (InZn3)", "r²SCAN": 0.7, "HSE06": 1.77, "DD-PBE0": 2.15, "HISS": 1.98, "HSE06, relaxed": 1.8}, {"member": "cell 7, site 129 (InZn3)", "note": "One of its forms is shallow in r²SCAN.", "r²SCAN": 0.12, "HSE06": 1.17, "DD-PBE0": 1.56, "HISS": 1.5, "HSE06, relaxed": 1.2}, {"member": "cell 7, site 131 (InZn3)", "r²SCAN": 0.37, "HSE06": 1.5, "DD-PBE0": 1.9, "HISS": 1.98, "HSE06, relaxed": 1.48}], "agreement": {"margin": 0.05, "all methods": {"on_each_member's_sign": {"agree": 11, "disagree": 3}, "on_each_pair's_order": {"agree": 68, "disagree": 7, "too_close_to_tell": 16}}, "HSE06 against r²SCAN": {"on_each_member's_sign": {"agree": 11, "disagree": 3}, "on_each_pair's_order": {"agree": 72, "disagree": 2, "too_close_to_tell": 17}, "mean_difference": 1.15, "mean_absolute_difference_as_percent_of_the_mean_size": 254.4, "mean_absolute_difference_in_changes_between_members_as_percent_of_their_mean_size": 17.6}, "DD-PBE0 against r²SCAN": {"on_each_member's_sign": {"agree": 11, "disagree": 3}, "on_each_pair's_order": {"agree": 72, "disagree": 3, "too_close_to_tell": 16}, "mean_difference": 1.54, "mean_absolute_difference_as_percent_of_the_mean_size": 340.9, "mean_absolute_difference_in_changes_between_members_as_percent_of_their_mean_size": 18.3}, "HISS against r²SCAN": {"on_each_member's_sign": {"agree": 11, "disagree": 3}, "on_each_pair's_order": {"agree": 69, "disagree": 7, "too_close_to_tell": 15}, "mean_difference": 1.54, "mean_absolute_difference_as_percent_of_the_mean_size": 340.7, "mean_absolute_difference_in_changes_between_members_as_percent_of_their_mean_size": 39.6}, "HSE06, relaxed against r²SCAN": {"on_each_member's_sign": {"agree": 11, "disagree": 3}, "on_each_pair's_order": {"agree": 73, "disagree": 1, "too_close_to_tell": 17}, "mean_difference": 1.16, "mean_absolute_difference_as_percent_of_the_mean_size": 258.3, "mean_absolute_difference_in_changes_between_members_as_percent_of_their_mean_size": 16.6}}}, {"quantity": "the level (0/−1) over the valence edge, in eV", "methods_and_checks": ["Plane-wave PAW DFT in our DFT code, in periodic amorphous cells of about 72 metal atoms that a learned potential quenched and r²SCAN relaxed. r²SCAN found the structures, and the hybrids are single points there. DD-PBE0 has 1/ε∞ of exact exchange, and HISS is a double range-separated hybrid. Each site is an O that was chosen at random, apart from its cell's others. \"HSE06, relaxed\" is no single point, but has each structure converged again in HSE06. At each charge DFT relaxed starting structures about the site. Where a first round of those gave a form of the wanted sort, with an even number of electrons, a learned potential proposed more. The lowest form of that sort was taken, which needn't be the lowest in the cell. Where hops were searched, it then settled, step by step, into any lower minimum that it reaches with its charge kept, either over less than 0.2 eV or, if that minimum is no hop away, by a way no higher than its lowest hop. The film wasn't annealed about it. At −1 it's the ion N³⁻ at the chosen O's site, or within 2.5 Å of it. At 0 that N has one hole, and at +1 it's bonded to a neighbouring O, wherever the two then lie. A lone N with two holes, or one that is bonded to several O, wasn't searched. A single hole counts as trapped if two atoms have at least 0.45 of its spin in r²SCAN, by Hirshfeld's moments. r²SCAN tends to spread a hole, and to distort the film too little about it. It may find none where a hybrid would, and the hybrids' single points may bind one too weakly. That, or a missed form, would make the correlation energy U too low. A formation energy has the Fermi level at the same method's conduction edge, counts N from ½N₂ and O from ½O₂ at rest, and has Kumagai and Oba's correction for a charge's images. A level (q/q′) is the Fermi level at which those charges' lowest forms tie. Unless they say otherwise, levels are counted from the same method's conduction edge in the perfect cell, with its atoms at rest, so a positive one is in the band. The valence edge is that cell's highest filled level, and a level under it means that the holes would rather be in the band. Two charges' forms may lie at different places, and what is calculated from both then includes the energy of that move. A site that has no such form, as one that traps nothing, has no value. At 30 sites of ten such defects in three compositions, r²SCAN's search was repeated with up to twice the starts and other random shakes. Of their 55 forms, 51 kept their energy within 0.05 eV. The other four differed by 0.3 to 0.5 eV (20 to 35% of r²SCAN's mean gap), two each way, so a search can miss a lower form. In cells four times as large, relaxed again in r²SCAN at the lower cutoff and with no new search, 55 formation energies moved by 0.13 eV, and 39 levels by 0.12 (root mean squares; both about 9% of that gap). Those of charged added O, of two holes and of two trapped electrons moved by up to 0.5. At the same structures, 16 r²SCAN levels differed in VASP by 0.04 eV, and 47 formation energies by 0.08 (root mean squares; 3 and 6% of that gap). From each method's conduction edge, 27 two-electron levels of added O, and of N, F or Cl in an O's place, lay on average 0.60 eV higher in r²SCAN than in the RPA with G₀W₀'s edge, and 0.42 higher in HSE06 (20 and 14% of G₀W₀'s gap). DD-PBE0's and HISS's differed from the RPA's by 2 and 4% of it (root mean squares). No energy or level of this defect in an amorphous film was compared with a measurement, so those and their trends with composition are unchecked. In crystals, the enthalpies of making Zn₃N₂, GaN and InN from their metals' oxides and N₂, with O₂ given off, were compared with measured ones, at 298 K and with r²SCAN's harmonic modes. HSE06's were 8% too low (0.39 eV for each N; a root mean square), which misses our bar of 0.2 eV, DD-PBE0's 8%, r²SCAN's 6% and HISS's 3%. HSE06's changes between metals were off by 22% of the measured changes, within our bar of 50%. In crystalline ZnO, the (0/−1) level's depth under the conduction edge was compared with a measured optical threshold. HSE06's was 45% too shallow (0.95 eV), which misses our bar of 0.3 eV, r²SCAN's 72%, DD-PBE0's 30% and HISS's 27%, though a threshold can overstate a level's depth. There HSE06 puts most of the neutral form's hole on N, as is observed. The level's change between oxides is unchecked. HSE06's gap of amorphous InGaZnO₄ is 21% under measured ones, and DD-PBE0's and HISS's are 8 to 9% over."], "members": [{"member": "cell 1, site 129 (In3Zn)", "r²SCAN": 0.82, "HSE06": 1.67, "DD-PBE0": 2.07, "HISS": 2.33, "HSE06, relaxed": 1.69}, {"member": "cell 1, site 89 (InZn3)", "r²SCAN": 0.62, "HSE06": 1.33, "DD-PBE0": 1.73, "HISS": 1.86, "HSE06, relaxed": 1.36}, {"member": "cell 2, site 130 (InZn3)", "r²SCAN": 0.38, "HSE06": 1.0, "DD-PBE0": 1.38, "HISS": 1.39, "HSE06, relaxed": 1.04}, {"member": "cell 2, site 141 (InZn3)", "r²SCAN": 0.16, "HSE06": 0.85, "DD-PBE0": 1.24, "HISS": 1.39, "HSE06, relaxed": 0.89}, {"member": "cell 3, site 134 (InZn3)", "r²SCAN": 0.64, "HSE06": 1.36, "DD-PBE0": 1.75, "HISS": 1.85, "HSE06, relaxed": 1.41}, {"member": "cell 3, site 77 (In2Zn2)", "r²SCAN": 0.4, "HSE06": 1.11, "DD-PBE0": 1.5, "HISS": 1.62, "HSE06, relaxed": 1.14}, {"member": "cell 4, site 100 (InZn3)", "r²SCAN": 0.58, "HSE06": 1.27, "DD-PBE0": 1.66, "HISS": 1.73, "HSE06, relaxed": 1.32}, {"member": "cell 4, site 120 (In2Zn2)", "r²SCAN": 0.27, "HSE06": 0.97, "DD-PBE0": 1.37, "HISS": 1.53, "HSE06, relaxed": 1.0}, {"member": "cell 5, site 138 (In3Zn)", "r²SCAN": 1.09, "HSE06": 1.82, "DD-PBE0": 2.23, "HISS": 2.41, "HSE06, relaxed": 1.85}, {"member": "cell 5, site 72 (Zn4)", "r²SCAN": 0.6, "HSE06": 1.32, "DD-PBE0": 1.71, "HISS": 1.83, "HSE06, relaxed": 1.35}, {"member": "cell 6, site 104 (Zn4)", "note": "One of its forms is shallow in r²SCAN.", "r²SCAN": 0.99, "HSE06": 1.78, "DD-PBE0": 2.18, "HISS": 2.41, "HSE06, relaxed": 1.8}, {"member": "cell 6, site 146 (InZn3)", "r²SCAN": 0.69, "HSE06": 1.52, "DD-PBE0": 1.92, "HISS": 2.13, "HSE06, relaxed": 1.53}, {"member": "cell 7, site 129 (InZn3)", "note": "One of its forms is shallow in r²SCAN.", "r²SCAN": 0.73, "HSE06": 1.43, "DD-PBE0": 1.83, "HISS": 2.0, "HSE06, relaxed": 1.46}, {"member": "cell 7, site 131 (InZn3)", "r²SCAN": 0.65, "HSE06": 1.32, "DD-PBE0": 1.71, "HISS": 1.85, "HSE06, relaxed": 1.39}], "agreement": {"margin": 0.05, "all methods": {"on_each_member's_sign": {"agree": 14, "disagree": 0}, "on_each_pair's_order": {"agree": 74, "disagree": 1, "too_close_to_tell": 16}}, "HSE06 against r²SCAN": {"on_each_member's_sign": {"agree": 14, "disagree": 0}, "on_each_pair's_order": {"agree": 76, "disagree": 0, "too_close_to_tell": 15}, "mean_difference": 0.724, "mean_absolute_difference_as_percent_of_the_mean_size": 117.5, "mean_absolute_difference_in_changes_between_members_as_percent_of_their_mean_size": 22.6}, "DD-PBE0 against r²SCAN": {"on_each_member's_sign": {"agree": 14, "disagree": 0}, "on_each_pair's_order": {"agree": 76, "disagree": 0, "too_close_to_tell": 15}, "mean_difference": 1.12, "mean_absolute_difference_as_percent_of_the_mean_size": 181.7, "mean_absolute_difference_in_changes_between_members_as_percent_of_their_mean_size": 24.5}, "HISS against r²SCAN": {"on_each_member's_sign": {"agree": 14, "disagree": 0}, "on_each_pair's_order": {"agree": 76, "disagree": 1, "too_close_to_tell": 14}, "mean_difference": 1.27, "mean_absolute_difference_as_percent_of_the_mean_size": 205.5, "mean_absolute_difference_in_changes_between_members_as_percent_of_their_mean_size": 47.4}, "HSE06, relaxed against r²SCAN": {"on_each_member's_sign": {"agree": 14, "disagree": 0}, "on_each_pair's_order": {"agree": 76, "disagree": 0, "too_close_to_tell": 15}, "mean_difference": 0.758, "mean_absolute_difference_as_percent_of_the_mean_size": 123.1, "mean_absolute_difference_in_changes_between_members_as_percent_of_their_mean_size": 18.8}}}, {"quantity": "the correlation energy U, which is the second electron's level less the first's, in eV", "methods_and_checks": ["Plane-wave PAW DFT in our DFT code, in periodic amorphous cells of about 72 metal atoms that a learned potential quenched and r²SCAN relaxed. r²SCAN found the structures, and the hybrids are single points there. DD-PBE0 has 1/ε∞ of exact exchange, and HISS is a double range-separated hybrid. Each site is an O that was chosen at random, apart from its cell's others. \"HSE06, relaxed\" is no single point, but has each structure converged again in HSE06. At each charge DFT relaxed starting structures about the site. Where a first round of those gave a form of the wanted sort, with an even number of electrons, a learned potential proposed more. The lowest form of that sort was taken, which needn't be the lowest in the cell. Where hops were searched, it then settled, step by step, into any lower minimum that it reaches with its charge kept, either over less than 0.2 eV or, if that minimum is no hop away, by a way no higher than its lowest hop. The film wasn't annealed about it. At −1 it's the ion N³⁻ at the chosen O's site, or within 2.5 Å of it. At 0 that N has one hole, and at +1 it's bonded to a neighbouring O, wherever the two then lie. A lone N with two holes, or one that is bonded to several O, wasn't searched. A single hole counts as trapped if two atoms have at least 0.45 of its spin in r²SCAN, by Hirshfeld's moments. r²SCAN tends to spread a hole, and to distort the film too little about it. It may find none where a hybrid would, and the hybrids' single points may bind one too weakly. That, or a missed form, would make the correlation energy U too low. A formation energy has the Fermi level at the same method's conduction edge, counts N from ½N₂ and O from ½O₂ at rest, and has Kumagai and Oba's correction for a charge's images. A level (q/q′) is the Fermi level at which those charges' lowest forms tie. Unless they say otherwise, levels are counted from the same method's conduction edge in the perfect cell, with its atoms at rest, so a positive one is in the band. The valence edge is that cell's highest filled level, and a level under it means that the holes would rather be in the band. Two charges' forms may lie at different places, and what is calculated from both then includes the energy of that move. A site that has no such form, as one that traps nothing, has no value. At 30 sites of ten such defects in three compositions, r²SCAN's search was repeated with up to twice the starts and other random shakes. Of their 55 forms, 51 kept their energy within 0.05 eV. The other four differed by 0.3 to 0.5 eV (20 to 35% of r²SCAN's mean gap), two each way, so a search can miss a lower form. In cells four times as large, relaxed again in r²SCAN at the lower cutoff and with no new search, 55 formation energies moved by 0.13 eV, and 39 levels by 0.12 (root mean squares; both about 9% of that gap). Those of charged added O, of two holes and of two trapped electrons moved by up to 0.5. At the same structures, 16 r²SCAN levels differed in VASP by 0.04 eV, and 47 formation energies by 0.08 (root mean squares; 3 and 6% of that gap). From each method's conduction edge, 27 two-electron levels of added O, and of N, F or Cl in an O's place, lay on average 0.60 eV higher in r²SCAN than in the RPA with G₀W₀'s edge, and 0.42 higher in HSE06 (20 and 14% of G₀W₀'s gap). DD-PBE0's and HISS's differed from the RPA's by 2 and 4% of it (root mean squares). No energy or level of this defect in an amorphous film was compared with a measurement, so those and their trends with composition are unchecked. In crystals, the enthalpies of making Zn₃N₂, GaN and InN from their metals' oxides and N₂, with O₂ given off, were compared with measured ones, at 298 K and with r²SCAN's harmonic modes. HSE06's were 8% too low (0.39 eV for each N; a root mean square), which misses our bar of 0.2 eV, DD-PBE0's 8%, r²SCAN's 6% and HISS's 3%. HSE06's changes between metals were off by 22% of the measured changes, within our bar of 50%. In crystalline ZnO, the (0/−1) level's depth under the conduction edge was compared with a measured optical threshold. HSE06's was 45% too shallow (0.95 eV), which misses our bar of 0.3 eV, r²SCAN's 72%, DD-PBE0's 30% and HISS's 27%, though a threshold can overstate a level's depth. There HSE06 puts most of the neutral form's hole on N, as is observed. The level's change between oxides is unchecked. HSE06's gap of amorphous InGaZnO₄ is 21% under measured ones, and DD-PBE0's and HISS's are 8 to 9% over."], "members": [{"member": "cell 1, site 129 (In3Zn)", "r²SCAN": 0.38, "HSE06": 0.22, "DD-PBE0": 0.24, "HISS": 0.64, "HSE06, relaxed": 0.21}, {"member": "cell 1, site 89 (InZn3)", "r²SCAN": 0.3, "HSE06": -0.14, "DD-PBE0": -0.13, "HISS": 0.12, "HSE06, relaxed": -0.13}, {"member": "cell 2, site 130 (InZn3)", "r²SCAN": 0.17, "HSE06": -0.48, "DD-PBE0": -0.49, "HISS": -0.58, "HSE06, relaxed": -0.44}, {"member": "cell 2, site 141 (InZn3)", "r²SCAN": 0.33, "HSE06": -0.18, "DD-PBE0": -0.18, "HISS": -0.13, "HSE06, relaxed": -0.15}, {"member": "cell 3, site 134 (InZn3)", "r²SCAN": 0.07, "HSE06": -0.42, "DD-PBE0": -0.42, "HISS": -0.41, "HSE06, relaxed": -0.38}, {"member": "cell 3, site 77 (In2Zn2)", "note": "Its charges' forms lie up to 2.1 Å apart.", "r²SCAN": 0.05, "HSE06": -0.42, "DD-PBE0": -0.41, "HISS": -0.5, "HSE06, relaxed": -0.42}, {"member": "cell 4, site 100 (InZn3)", "r²SCAN": 0.25, "HSE06": -0.24, "DD-PBE0": -0.25, "HISS": -0.19, "HSE06, relaxed": -0.22}, {"member": "cell 4, site 120 (In2Zn2)", "r²SCAN": 0.43, "HSE06": -0.04, "DD-PBE0": -0.03, "HISS": 0.12, "HSE06, relaxed": -0.03}, {"member": "cell 5, site 138 (In3Zn)", "r²SCAN": -0.47, "HSE06": -0.78, "DD-PBE0": -0.76, "HISS": -0.53, "HSE06, relaxed": -0.77}, {"member": "cell 5, site 72 (Zn4)", "r²SCAN": 0.78, "HSE06": 0.27, "DD-PBE0": 0.28, "HISS": 0.44, "HSE06, relaxed": 0.32}, {"member": "cell 6, site 104 (Zn4)", "note": "One of its forms is shallow in r²SCAN.", "r²SCAN": 0.15, "HSE06": -0.22, "DD-PBE0": -0.21, "HISS": 0.05, "HSE06, relaxed": -0.22}, {"member": "cell 6, site 146 (InZn3)", "r²SCAN": -0.01, "HSE06": -0.25, "DD-PBE0": -0.23, "HISS": 0.15, "HSE06, relaxed": -0.27}, {"member": "cell 7, site 129 (InZn3)", "note": "One of its forms is shallow in r²SCAN.", "r²SCAN": 0.62, "HSE06": 0.26, "DD-PBE0": 0.26, "HISS": 0.49, "HSE06, relaxed": 0.26}, {"member": "cell 7, site 131 (InZn3)", "r²SCAN": 0.28, "HSE06": -0.17, "DD-PBE0": -0.19, "HISS": -0.13, "HSE06, relaxed": -0.09}], "agreement": {"margin": 0.05, "all methods": {"on_each_member's_sign": {"agree": 4, "disagree": 8, "too_close_to_tell": 2}, "on_each_pair's_order": {"agree": 62, "disagree": 14, "too_close_to_tell": 15}}, "HSE06 against r²SCAN": {"on_each_member's_sign": {"agree": 4, "disagree": 7, "too_close_to_tell": 3}, "on_each_pair's_order": {"agree": 69, "disagree": 5, "too_close_to_tell": 17}, "mean_difference": -0.423, "mean_absolute_difference_as_percent_of_the_mean_size": 138.0, "mean_absolute_difference_in_changes_between_members_as_percent_of_their_mean_size": 42.4}, "DD-PBE0 against r²SCAN": {"on_each_member's_sign": {"agree": 4, "disagree": 7, "too_close_to_tell": 3}, "on_each_pair's_order": {"agree": 67, "disagree": 5, "too_close_to_tell": 19}, "mean_difference": -0.418, "mean_absolute_difference_as_percent_of_the_mean_size": 136.4, "mean_absolute_difference_in_changes_between_members_as_percent_of_their_mean_size": 45.2}, "HISS against r²SCAN": {"on_each_member's_sign": {"agree": 6, "disagree": 5, "too_close_to_tell": 3}, "on_each_pair's_order": {"agree": 62, "disagree": 14, "too_close_to_tell": 15}, "mean_difference": -0.271, "mean_absolute_difference_as_percent_of_the_mean_size": 107.9, "mean_absolute_difference_in_changes_between_members_as_percent_of_their_mean_size": 98.1}, "HSE06, relaxed against r²SCAN": {"on_each_member's_sign": {"agree": 4, "disagree": 7, "too_close_to_tell": 3}, "on_each_pair's_order": {"agree": 73, "disagree": 4, "too_close_to_tell": 14}, "mean_difference": -0.404, "mean_absolute_difference_as_percent_of_the_mean_size": 131.9, "mean_absolute_difference_in_changes_between_members_as_percent_of_their_mean_size": 37.2}}}, {"quantity": "the formation energy at charge +1, in eV", "methods_and_checks": ["Plane-wave PAW DFT in our DFT code, in periodic amorphous cells of about 72 metal atoms that a learned potential quenched and r²SCAN relaxed. r²SCAN found the structures, and the hybrids are single points there. DD-PBE0 has 1/ε∞ of exact exchange, and HISS is a double range-separated hybrid. Each site is an O that was chosen at random, apart from its cell's others. \"HSE06, relaxed\" is no single point, but has each structure converged again in HSE06. At each charge DFT relaxed starting structures about the site. Where a first round of those gave a form of the wanted sort, with an even number of electrons, a learned potential proposed more. The lowest form of that sort was taken, which needn't be the lowest in the cell. Where hops were searched, it then settled, step by step, into any lower minimum that it reaches with its charge kept, either over less than 0.2 eV or, if that minimum is no hop away, by a way no higher than its lowest hop. The film wasn't annealed about it. At −1 it's the ion N³⁻ at the chosen O's site, or within 2.5 Å of it. At 0 that N has one hole, and at +1 it's bonded to a neighbouring O, wherever the two then lie. A lone N with two holes, or one that is bonded to several O, wasn't searched. A single hole counts as trapped if two atoms have at least 0.45 of its spin in r²SCAN, by Hirshfeld's moments. r²SCAN tends to spread a hole, and to distort the film too little about it. It may find none where a hybrid would, and the hybrids' single points may bind one too weakly. That, or a missed form, would make the correlation energy U too low. A formation energy has the Fermi level at the same method's conduction edge, counts N from ½N₂ and O from ½O₂ at rest, and has Kumagai and Oba's correction for a charge's images. A level (q/q′) is the Fermi level at which those charges' lowest forms tie. Unless they say otherwise, levels are counted from the same method's conduction edge in the perfect cell, with its atoms at rest, so a positive one is in the band. The valence edge is that cell's highest filled level, and a level under it means that the holes would rather be in the band. Two charges' forms may lie at different places, and what is calculated from both then includes the energy of that move. A site that has no such form, as one that traps nothing, has no value. At 30 sites of ten such defects in three compositions, r²SCAN's search was repeated with up to twice the starts and other random shakes. Of their 55 forms, 51 kept their energy within 0.05 eV. The other four differed by 0.3 to 0.5 eV (20 to 35% of r²SCAN's mean gap), two each way, so a search can miss a lower form. In cells four times as large, relaxed again in r²SCAN at the lower cutoff and with no new search, 55 formation energies moved by 0.13 eV, and 39 levels by 0.12 (root mean squares; both about 9% of that gap). Those of charged added O, of two holes and of two trapped electrons moved by up to 0.5. At the same structures, 16 r²SCAN levels differed in VASP by 0.04 eV, and 47 formation energies by 0.08 (root mean squares; 3 and 6% of that gap). From each method's conduction edge, 27 two-electron levels of added O, and of N, F or Cl in an O's place, lay on average 0.60 eV higher in r²SCAN than in the RPA with G₀W₀'s edge, and 0.42 higher in HSE06 (20 and 14% of G₀W₀'s gap). DD-PBE0's and HISS's differed from the RPA's by 2 and 4% of it (root mean squares). No energy or level of this defect in an amorphous film was compared with a measurement, so those and their trends with composition are unchecked. In crystals, the enthalpies of making Zn₃N₂, GaN and InN from their metals' oxides and N₂, with O₂ given off, were compared with measured ones, at 298 K and with r²SCAN's harmonic modes. HSE06's were 8% too low (0.39 eV for each N; a root mean square), which misses our bar of 0.2 eV, DD-PBE0's 8%, r²SCAN's 6% and HISS's 3%. HSE06's changes between metals were off by 22% of the measured changes, within our bar of 50%. In crystalline ZnO, the (0/−1) level's depth under the conduction edge was compared with a measured optical threshold. HSE06's was 45% too shallow (0.95 eV), which misses our bar of 0.3 eV, r²SCAN's 72%, DD-PBE0's 30% and HISS's 27%, though a threshold can overstate a level's depth. There HSE06 puts most of the neutral form's hole on N, as is observed. The level's change between oxides is unchecked. HSE06's gap of amorphous InGaZnO₄ is 21% under measured ones, and DD-PBE0's and HISS's are 8 to 9% over."], "members": [{"member": "cell 1, site 129 (In3Zn)", "r²SCAN": 5.04, "HSE06": 5.21, "DD-PBE0": 5.54, "HISS": 5.99, "HSE06, relaxed": 5.23}, {"member": "cell 1, site 89 (InZn3)", "r²SCAN": 4.83, "HSE06": 5.0, "DD-PBE0": 5.33, "HISS": 5.75, "HSE06, relaxed": 5.01}, {"member": "cell 2, site 130 (InZn3)", "r²SCAN": 5.24, "HSE06": 5.35, "DD-PBE0": 5.68, "HISS": 5.97, "HSE06, relaxed": 5.37}, {"member": "cell 2, site 141 (InZn3)", "r²SCAN": 5.6, "HSE06": 5.73, "DD-PBE0": 6.06, "HISS": 6.28, "HSE06, relaxed": 5.73}, {"member": "cell 3, site 134 (InZn3)", "r²SCAN": 4.99, "HSE06": 5.07, "DD-PBE0": 5.4, "HISS": 5.64, "HSE06, relaxed": 5.08}, {"member": "cell 3, site 77 (In2Zn2)", "r²SCAN": 5.23, "HSE06": 5.43, "DD-PBE0": 5.76, "HISS": 6.04, "HSE06, relaxed": 5.44}, {"member": "cell 4, site 100 (InZn3)", "r²SCAN": 5.18, "HSE06": 5.38, "DD-PBE0": 5.71, "HISS": 6.08, "HSE06, relaxed": 5.38}, {"member": "cell 4, site 120 (In2Zn2)", "r²SCAN": 5.86, "HSE06": 5.98, "DD-PBE0": 6.31, "HISS": 6.63, "HSE06, relaxed": 5.99}, {"member": "cell 5, site 138 (In3Zn)", "r²SCAN": 3.68, "HSE06": 3.9, "DD-PBE0": 4.22, "HISS": 4.52, "HSE06, relaxed": 3.9}, {"member": "cell 5, site 72 (Zn4)", "r²SCAN": 5.65, "HSE06": 5.84, "DD-PBE0": 6.17, "HISS": 6.52, "HSE06, relaxed": 5.85}, {"member": "cell 6, site 104 (Zn4)", "r²SCAN": 4.6, "HSE06": 4.78, "DD-PBE0": 5.11, "HISS": 5.45, "HSE06, relaxed": 4.8}, {"member": "cell 6, site 146 (InZn3)", "r²SCAN": 4.61, "HSE06": 4.79, "DD-PBE0": 5.12, "HISS": 5.54, "HSE06, relaxed": 4.79}, {"member": "cell 7, site 129 (InZn3)", "note": "One of its forms is shallow in r²SCAN.", "r²SCAN": 5.38, "HSE06": 5.59, "DD-PBE0": 5.92, "HISS": 6.22, "HSE06, relaxed": 5.61}, {"member": "cell 7, site 131 (InZn3)", "r²SCAN": 5.07, "HSE06": 5.26, "DD-PBE0": 5.59, "HISS": 5.85, "HSE06, relaxed": 5.28}], "agreement": {"margin": 0.05, "all methods": {"on_each_member's_sign": {"agree": 14, "disagree": 0}, "on_each_pair's_order": {"agree": 81, "disagree": 2, "too_close_to_tell": 8}}, "HSE06 against r²SCAN": {"on_each_member's_sign": {"agree": 14, "disagree": 0}, "on_each_pair's_order": {"agree": 84, "disagree": 0, "too_close_to_tell": 7}, "mean_difference": 0.168, "mean_absolute_difference_as_percent_of_the_mean_size": 3.3, "mean_absolute_difference_in_changes_between_members_as_percent_of_their_mean_size": 7.9}, "DD-PBE0 against r²SCAN": {"on_each_member's_sign": {"agree": 14, "disagree": 0}, "on_each_pair's_order": {"agree": 84, "disagree": 0, "too_close_to_tell": 7}, "mean_difference": 0.497, "mean_absolute_difference_as_percent_of_the_mean_size": 9.8, "mean_absolute_difference_in_changes_between_members_as_percent_of_their_mean_size": 7.6}, "HISS against r²SCAN": {"on_each_member's_sign": {"agree": 14, "disagree": 0}, "on_each_pair's_order": {"agree": 81, "disagree": 2, "too_close_to_tell": 8}, "mean_difference": 0.823, "mean_absolute_difference_as_percent_of_the_mean_size": 16.2, "mean_absolute_difference_in_changes_between_members_as_percent_of_their_mean_size": 18.0}, "HSE06, relaxed against r²SCAN": {"on_each_member's_sign": {"agree": 14, "disagree": 0}, "on_each_pair's_order": {"agree": 84, "disagree": 0, "too_close_to_tell": 7}, "mean_difference": 0.179, "mean_absolute_difference_as_percent_of_the_mean_size": 3.5, "mean_absolute_difference_in_changes_between_members_as_percent_of_their_mean_size": 7.8}}}, {"quantity": "the formation energy at charge 0, in eV", "methods_and_checks": ["Plane-wave PAW DFT in our DFT code, in periodic amorphous cells of about 72 metal atoms that a learned potential quenched and r²SCAN relaxed. r²SCAN found the structures, and the hybrids are single points there. DD-PBE0 has 1/ε∞ of exact exchange, and HISS is a double range-separated hybrid. Each site is an O that was chosen at random, apart from its cell's others. \"HSE06, relaxed\" is no single point, but has each structure converged again in HSE06. At each charge DFT relaxed starting structures about the site. Where a first round of those gave a form of the wanted sort, with an even number of electrons, a learned potential proposed more. The lowest form of that sort was taken, which needn't be the lowest in the cell. Where hops were searched, it then settled, step by step, into any lower minimum that it reaches with its charge kept, either over less than 0.2 eV or, if that minimum is no hop away, by a way no higher than its lowest hop. The film wasn't annealed about it. At −1 it's the ion N³⁻ at the chosen O's site, or within 2.5 Å of it. At 0 that N has one hole, and at +1 it's bonded to a neighbouring O, wherever the two then lie. A lone N with two holes, or one that is bonded to several O, wasn't searched. A single hole counts as trapped if two atoms have at least 0.45 of its spin in r²SCAN, by Hirshfeld's moments. r²SCAN tends to spread a hole, and to distort the film too little about it. It may find none where a hybrid would, and the hybrids' single points may bind one too weakly. That, or a missed form, would make the correlation energy U too low. A formation energy has the Fermi level at the same method's conduction edge, counts N from ½N₂ and O from ½O₂ at rest, and has Kumagai and Oba's correction for a charge's images. A level (q/q′) is the Fermi level at which those charges' lowest forms tie. Unless they say otherwise, levels are counted from the same method's conduction edge in the perfect cell, with its atoms at rest, so a positive one is in the band. The valence edge is that cell's highest filled level, and a level under it means that the holes would rather be in the band. Two charges' forms may lie at different places, and what is calculated from both then includes the energy of that move. A site that has no such form, as one that traps nothing, has no value. At 30 sites of ten such defects in three compositions, r²SCAN's search was repeated with up to twice the starts and other random shakes. Of their 55 forms, 51 kept their energy within 0.05 eV. The other four differed by 0.3 to 0.5 eV (20 to 35% of r²SCAN's mean gap), two each way, so a search can miss a lower form. In cells four times as large, relaxed again in r²SCAN at the lower cutoff and with no new search, 55 formation energies moved by 0.13 eV, and 39 levels by 0.12 (root mean squares; both about 9% of that gap). Those of charged added O, of two holes and of two trapped electrons moved by up to 0.5. At the same structures, 16 r²SCAN levels differed in VASP by 0.04 eV, and 47 formation energies by 0.08 (root mean squares; 3 and 6% of that gap). From each method's conduction edge, 27 two-electron levels of added O, and of N, F or Cl in an O's place, lay on average 0.60 eV higher in r²SCAN than in the RPA with G₀W₀'s edge, and 0.42 higher in HSE06 (20 and 14% of G₀W₀'s gap). DD-PBE0's and HISS's differed from the RPA's by 2 and 4% of it (root mean squares). No energy or level of this defect in an amorphous film was compared with a measurement, so those and their trends with composition are unchecked. In crystals, the enthalpies of making Zn₃N₂, GaN and InN from their metals' oxides and N₂, with O₂ given off, were compared with measured ones, at 298 K and with r²SCAN's harmonic modes. HSE06's were 8% too low (0.39 eV for each N; a root mean square), which misses our bar of 0.2 eV, DD-PBE0's 8%, r²SCAN's 6% and HISS's 3%. HSE06's changes between metals were off by 22% of the measured changes, within our bar of 50%. In crystalline ZnO, the (0/−1) level's depth under the conduction edge was compared with a measured optical threshold. HSE06's was 45% too shallow (0.95 eV), which misses our bar of 0.3 eV, r²SCAN's 72%, DD-PBE0's 30% and HISS's 27%, though a threshold can overstate a level's depth. There HSE06 puts most of the neutral form's hole on N, as is observed. The level's change between oxides is unchecked. HSE06's gap of amorphous InGaZnO₄ is 21% under measured ones, and DD-PBE0's and HISS's are 8 to 9% over."], "members": [{"member": "cell 1, site 129 (In3Zn)", "note": "Its own metals are In2Zn.", "r²SCAN": 4.53, "HSE06": 4.58, "DD-PBE0": 4.59, "HISS": 4.71, "HSE06, relaxed": 4.58}, {"member": "cell 1, site 89 (InZn3)", "r²SCAN": 4.21, "HSE06": 4.4, "DD-PBE0": 4.41, "HISS": 4.52, "HSE06, relaxed": 4.39}, {"member": "cell 2, site 130 (InZn3)", "r²SCAN": 4.58, "HSE06": 4.86, "DD-PBE0": 4.88, "HISS": 5.07, "HSE06, relaxed": 4.83}, {"member": "cell 2, site 141 (InZn3)", "r²SCAN": 4.56, "HSE06": 4.78, "DD-PBE0": 4.79, "HISS": 4.94, "HSE06, relaxed": 4.76}, {"member": "cell 3, site 134 (InZn3)", "r²SCAN": 4.59, "HSE06": 4.77, "DD-PBE0": 4.78, "HISS": 4.95, "HSE06, relaxed": 4.73}, {"member": "cell 3, site 77 (In2Zn2)", "r²SCAN": 4.61, "HSE06": 4.88, "DD-PBE0": 4.89, "HISS": 5.21, "HSE06, relaxed": 4.87}, {"member": "cell 4, site 100 (InZn3)", "r²SCAN": 4.5, "HSE06": 4.75, "DD-PBE0": 4.77, "HISS": 4.97, "HSE06, relaxed": 4.72}, {"member": "cell 4, site 120 (In2Zn2)", "r²SCAN": 4.69, "HSE06": 4.85, "DD-PBE0": 4.87, "HISS": 5.01, "HSE06, relaxed": 4.84}, {"member": "cell 5, site 138 (In3Zn)", "note": "Its own metals are In2Zn.", "r²SCAN": 4.24, "HSE06": 4.36, "DD-PBE0": 4.36, "HISS": 4.45, "HSE06, relaxed": 4.34}, {"member": "cell 5, site 72 (Zn4)", "r²SCAN": 4.46, "HSE06": 4.75, "DD-PBE0": 4.76, "HISS": 4.89, "HSE06, relaxed": 4.72}, {"member": "cell 6, site 104 (Zn4)", "r²SCAN": 4.5, "HSE06": 4.7, "DD-PBE0": 4.71, "HISS": 4.86, "HSE06, relaxed": 4.7}, {"member": "cell 6, site 146 (InZn3)", "note": "Its own metals are InZn2.", "r²SCAN": 4.37, "HSE06": 4.49, "DD-PBE0": 4.49, "HISS": 4.56, "HSE06, relaxed": 4.48}, {"member": "cell 7, site 129 (InZn3)", "r²SCAN": 4.66, "HSE06": 4.83, "DD-PBE0": 4.84, "HISS": 4.92, "HSE06, relaxed": 4.82}, {"member": "cell 7, site 131 (InZn3)", "r²SCAN": 4.6, "HSE06": 4.83, "DD-PBE0": 4.85, "HISS": 5.02, "HSE06, relaxed": 4.78}], "agreement": {"margin": 0.05, "all methods": {"on_each_member's_sign": {"agree": 14, "disagree": 0}, "on_each_pair's_order": {"agree": 53, "disagree": 5, "too_close_to_tell": 33}}, "HSE06 against r²SCAN": {"on_each_member's_sign": {"agree": 14, "disagree": 0}, "on_each_pair's_order": {"agree": 60, "disagree": 1, "too_close_to_tell": 30}, "mean_difference": 0.195, "mean_absolute_difference_as_percent_of_the_mean_size": 4.3, "mean_absolute_difference_in_changes_between_members_as_percent_of_their_mean_size": 49.5}, "DD-PBE0 against r²SCAN": {"on_each_member's_sign": {"agree": 14, "disagree": 0}, "on_each_pair's_order": {"agree": 60, "disagree": 1, "too_close_to_tell": 30}, "mean_difference": 0.206, "mean_absolute_difference_as_percent_of_the_mean_size": 4.6, "mean_absolute_difference_in_changes_between_members_as_percent_of_their_mean_size": 52.0}, "HISS against r²SCAN": {"on_each_member's_sign": {"agree": 14, "disagree": 0}, "on_each_pair's_order": {"agree": 55, "disagree": 5, "too_close_to_tell": 31}, "mean_difference": 0.356, "mean_absolute_difference_as_percent_of_the_mean_size": 7.9, "mean_absolute_difference_in_changes_between_members_as_percent_of_their_mean_size": 88.5}, "HSE06, relaxed against r²SCAN": {"on_each_member's_sign": {"agree": 14, "disagree": 0}, "on_each_pair's_order": {"agree": 61, "disagree": 1, "too_close_to_tell": 29}, "mean_difference": 0.176, "mean_absolute_difference_as_percent_of_the_mean_size": 3.9, "mean_absolute_difference_in_changes_between_members_as_percent_of_their_mean_size": 45.4}}}, {"quantity": "the formation energy at charge −1, in eV", "methods_and_checks": ["Plane-wave PAW DFT in our DFT code, in periodic amorphous cells of about 72 metal atoms that a learned potential quenched and r²SCAN relaxed. r²SCAN found the structures, and the hybrids are single points there. DD-PBE0 has 1/ε∞ of exact exchange, and HISS is a double range-separated hybrid. Each site is an O that was chosen at random, apart from its cell's others. \"HSE06, relaxed\" is no single point, but has each structure converged again in HSE06. At each charge DFT relaxed starting structures about the site. Where a first round of those gave a form of the wanted sort, with an even number of electrons, a learned potential proposed more. The lowest form of that sort was taken, which needn't be the lowest in the cell. Where hops were searched, it then settled, step by step, into any lower minimum that it reaches with its charge kept, either over less than 0.2 eV or, if that minimum is no hop away, by a way no higher than its lowest hop. The film wasn't annealed about it. At −1 it's the ion N³⁻ at the chosen O's site, or within 2.5 Å of it. At 0 that N has one hole, and at +1 it's bonded to a neighbouring O, wherever the two then lie. A lone N with two holes, or one that is bonded to several O, wasn't searched. A single hole counts as trapped if two atoms have at least 0.45 of its spin in r²SCAN, by Hirshfeld's moments. r²SCAN tends to spread a hole, and to distort the film too little about it. It may find none where a hybrid would, and the hybrids' single points may bind one too weakly. That, or a missed form, would make the correlation energy U too low. A formation energy has the Fermi level at the same method's conduction edge, counts N from ½N₂ and O from ½O₂ at rest, and has Kumagai and Oba's correction for a charge's images. A level (q/q′) is the Fermi level at which those charges' lowest forms tie. Unless they say otherwise, levels are counted from the same method's conduction edge in the perfect cell, with its atoms at rest, so a positive one is in the band. The valence edge is that cell's highest filled level, and a level under it means that the holes would rather be in the band. Two charges' forms may lie at different places, and what is calculated from both then includes the energy of that move. A site that has no such form, as one that traps nothing, has no value. At 30 sites of ten such defects in three compositions, r²SCAN's search was repeated with up to twice the starts and other random shakes. Of their 55 forms, 51 kept their energy within 0.05 eV. The other four differed by 0.3 to 0.5 eV (20 to 35% of r²SCAN's mean gap), two each way, so a search can miss a lower form. In cells four times as large, relaxed again in r²SCAN at the lower cutoff and with no new search, 55 formation energies moved by 0.13 eV, and 39 levels by 0.12 (root mean squares; both about 9% of that gap). Those of charged added O, of two holes and of two trapped electrons moved by up to 0.5. At the same structures, 16 r²SCAN levels differed in VASP by 0.04 eV, and 47 formation energies by 0.08 (root mean squares; 3 and 6% of that gap). From each method's conduction edge, 27 two-electron levels of added O, and of N, F or Cl in an O's place, lay on average 0.60 eV higher in r²SCAN than in the RPA with G₀W₀'s edge, and 0.42 higher in HSE06 (20 and 14% of G₀W₀'s gap). DD-PBE0's and HISS's differed from the RPA's by 2 and 4% of it (root mean squares). No energy or level of this defect in an amorphous film was compared with a measurement, so those and their trends with composition are unchecked. In crystals, the enthalpies of making Zn₃N₂, GaN and InN from their metals' oxides and N₂, with O₂ given off, were compared with measured ones, at 298 K and with r²SCAN's harmonic modes. HSE06's were 8% too low (0.39 eV for each N; a root mean square), which misses our bar of 0.2 eV, DD-PBE0's 8%, r²SCAN's 6% and HISS's 3%. HSE06's changes between metals were off by 22% of the measured changes, within our bar of 50%. In crystalline ZnO, the (0/−1) level's depth under the conduction edge was compared with a measured optical threshold. HSE06's was 45% too shallow (0.95 eV), which misses our bar of 0.3 eV, r²SCAN's 72%, DD-PBE0's 30% and HISS's 27%, though a threshold can overstate a level's depth. There HSE06 puts most of the neutral form's hole on N, as is observed. The level's change between oxides is unchecked. HSE06's gap of amorphous InGaZnO₄ is 21% under measured ones, and DD-PBE0's and HISS's are 8 to 9% over."], "members": [{"member": "cell 1, site 129 (In3Zn)", "r²SCAN": 4.4, "HSE06": 4.18, "DD-PBE0": 3.89, "HISS": 4.07, "HSE06, relaxed": 4.15}, {"member": "cell 1, site 89 (InZn3)", "r²SCAN": 3.87, "HSE06": 3.66, "DD-PBE0": 3.36, "HISS": 3.42, "HSE06, relaxed": 3.63}, {"member": "cell 2, site 130 (InZn3)", "r²SCAN": 4.09, "HSE06": 3.88, "DD-PBE0": 3.58, "HISS": 3.6, "HSE06, relaxed": 3.85}, {"member": "cell 2, site 141 (InZn3)", "r²SCAN": 3.85, "HSE06": 3.66, "DD-PBE0": 3.36, "HISS": 3.46, "HSE06, relaxed": 3.63}, {"member": "cell 3, site 134 (InZn3)", "r²SCAN": 4.26, "HSE06": 4.04, "DD-PBE0": 3.75, "HISS": 3.85, "HSE06, relaxed": 4.01}, {"member": "cell 3, site 77 (In2Zn2)", "note": "Its own metals are In2Zn3.", "r²SCAN": 4.04, "HSE06": 3.91, "DD-PBE0": 3.61, "HISS": 3.88, "HSE06, relaxed": 3.88}, {"member": "cell 4, site 100 (InZn3)", "r²SCAN": 4.07, "HSE06": 3.88, "DD-PBE0": 3.58, "HISS": 3.66, "HSE06, relaxed": 3.85}, {"member": "cell 4, site 120 (In2Zn2)", "r²SCAN": 3.94, "HSE06": 3.68, "DD-PBE0": 3.38, "HISS": 3.51, "HSE06, relaxed": 3.65}, {"member": "cell 5, site 138 (In3Zn)", "r²SCAN": 4.32, "HSE06": 4.05, "DD-PBE0": 3.75, "HISS": 3.84, "HSE06, relaxed": 4.02}, {"member": "cell 5, site 72 (Zn4)", "r²SCAN": 4.05, "HSE06": 3.93, "DD-PBE0": 3.63, "HISS": 3.7, "HSE06, relaxed": 3.9}, {"member": "cell 6, site 104 (Zn4)", "note": "One of its forms is shallow in r²SCAN.", "r²SCAN": 4.55, "HSE06": 4.41, "DD-PBE0": 4.11, "HISS": 4.31, "HSE06, relaxed": 4.38}, {"member": "cell 6, site 146 (InZn3)", "r²SCAN": 4.11, "HSE06": 3.93, "DD-PBE0": 3.63, "HISS": 3.73, "HSE06, relaxed": 3.9}, {"member": "cell 7, site 129 (InZn3)", "note": "One of its forms is shallow in r²SCAN.", "r²SCAN": 4.56, "HSE06": 4.33, "DD-PBE0": 4.03, "HISS": 4.1, "HSE06, relaxed": 4.29}, {"member": "cell 7, site 131 (InZn3)", "r²SCAN": 4.41, "HSE06": 4.21, "DD-PBE0": 3.92, "HISS": 4.06, "HSE06, relaxed": 4.18}], "agreement": {"margin": 0.05, "all methods": {"on_each_member's_sign": {"agree": 14, "disagree": 0}, "on_each_pair's_order": {"agree": 71, "disagree": 1, "too_close_to_tell": 19}}, "HSE06 against r²SCAN": {"on_each_member's_sign": {"agree": 14, "disagree": 0}, "on_each_pair's_order": {"agree": 75, "disagree": 0, "too_close_to_tell": 16}, "mean_difference": -0.198, "mean_absolute_difference_as_percent_of_the_mean_size": 4.7, "mean_absolute_difference_in_changes_between_members_as_percent_of_their_mean_size": 18.5}, "DD-PBE0 against r²SCAN": {"on_each_member's_sign": {"agree": 14, "disagree": 0}, "on_each_pair's_order": {"agree": 75, "disagree": 0, "too_close_to_tell": 16}, "mean_difference": -0.496, "mean_absolute_difference_as_percent_of_the_mean_size": 11.9, "mean_absolute_difference_in_changes_between_members_as_percent_of_their_mean_size": 18.0}, "HISS against r²SCAN": {"on_each_member's_sign": {"agree": 14, "disagree": 0}, "on_each_pair's_order": {"agree": 72, "disagree": 1, "too_close_to_tell": 18}, "mean_difference": -0.381, "mean_absolute_difference_as_percent_of_the_mean_size": 9.1, "mean_absolute_difference_in_changes_between_members_as_percent_of_their_mean_size": 36.7}, "HSE06, relaxed against r²SCAN": {"on_each_member's_sign": {"agree": 14, "disagree": 0}, "on_each_pair's_order": {"agree": 75, "disagree": 0, "too_close_to_tell": 16}, "mean_difference": -0.229, "mean_absolute_difference_as_percent_of_the_mean_size": 5.5, "mean_absolute_difference_in_changes_between_members_as_percent_of_their_mean_size": 18.8}}}, {"quantity": "the energy of filling the same site's vacancy from ½N₂, from charge 0 to −1, with electrons at the conduction edge, in eV", "methods_and_checks": ["Plane-wave PAW DFT in our DFT code, in periodic amorphous cells of about 72 metal atoms that a learned potential quenched and r²SCAN relaxed. r²SCAN found the structures, and the hybrids are single points there. DD-PBE0 has 1/ε∞ of exact exchange, and HISS is a double range-separated hybrid. Each site is an O that was chosen at random, apart from its cell's others. \"HSE06, relaxed\" is no single point, but has each structure converged again in HSE06. At each charge DFT relaxed starting structures about the site. Where a first round of those gave a form of the wanted sort, with an even number of electrons, a learned potential proposed more. The lowest form of that sort was taken, which needn't be the lowest in the cell. Where hops were searched, it then settled, step by step, into any lower minimum that it reaches with its charge kept, either over less than 0.2 eV or, if that minimum is no hop away, by a way no higher than its lowest hop. The film wasn't annealed about it. At −1 it's the ion N³⁻ at the chosen O's site, or within 2.5 Å of it. At 0 that N has one hole, and at +1 it's bonded to a neighbouring O, wherever the two then lie. A lone N with two holes, or one that is bonded to several O, wasn't searched. A single hole counts as trapped if two atoms have at least 0.45 of its spin in r²SCAN, by Hirshfeld's moments. r²SCAN tends to spread a hole, and to distort the film too little about it. It may find none where a hybrid would, and the hybrids' single points may bind one too weakly. That, or a missed form, would make the correlation energy U too low. A formation energy has the Fermi level at the same method's conduction edge, counts N from ½N₂ and O from ½O₂ at rest, and has Kumagai and Oba's correction for a charge's images. A level (q/q′) is the Fermi level at which those charges' lowest forms tie. Unless they say otherwise, levels are counted from the same method's conduction edge in the perfect cell, with its atoms at rest, so a positive one is in the band. The valence edge is that cell's highest filled level, and a level under it means that the holes would rather be in the band. Two charges' forms may lie at different places, and what is calculated from both then includes the energy of that move. A site that has no such form, as one that traps nothing, has no value. At 30 sites of ten such defects in three compositions, r²SCAN's search was repeated with up to twice the starts and other random shakes. Of their 55 forms, 51 kept their energy within 0.05 eV. The other four differed by 0.3 to 0.5 eV (20 to 35% of r²SCAN's mean gap), two each way, so a search can miss a lower form. In cells four times as large, relaxed again in r²SCAN at the lower cutoff and with no new search, 55 formation energies moved by 0.13 eV, and 39 levels by 0.12 (root mean squares; both about 9% of that gap). Those of charged added O, of two holes and of two trapped electrons moved by up to 0.5. At the same structures, 16 r²SCAN levels differed in VASP by 0.04 eV, and 47 formation energies by 0.08 (root mean squares; 3 and 6% of that gap). From each method's conduction edge, 27 two-electron levels of added O, and of N, F or Cl in an O's place, lay on average 0.60 eV higher in r²SCAN than in the RPA with G₀W₀'s edge, and 0.42 higher in HSE06 (20 and 14% of G₀W₀'s gap). DD-PBE0's and HISS's differed from the RPA's by 2 and 4% of it (root mean squares). No energy or level of this defect in an amorphous film was compared with a measurement, so those and their trends with composition are unchecked. In crystals, the enthalpies of making Zn₃N₂, GaN and InN from their metals' oxides and N₂, with O₂ given off, were compared with measured ones, at 298 K and with r²SCAN's harmonic modes. HSE06's were 8% too low (0.39 eV for each N; a root mean square), which misses our bar of 0.2 eV, DD-PBE0's 8%, r²SCAN's 6% and HISS's 3%. HSE06's changes between metals were off by 22% of the measured changes, within our bar of 50%. In crystalline ZnO, the (0/−1) level's depth under the conduction edge was compared with a measured optical threshold. HSE06's was 45% too shallow (0.95 eV), which misses our bar of 0.3 eV, r²SCAN's 72%, DD-PBE0's 30% and HISS's 27%, though a threshold can overstate a level's depth. There HSE06 puts most of the neutral form's hole on N, as is observed. The level's change between oxides is unchecked. HSE06's gap of amorphous InGaZnO₄ is 21% under measured ones, and DD-PBE0's and HISS's are 8 to 9% over."], "members": [{"member": "cell 1, site 129 (In3Zn)", "note": "The bare vacancy is shallow in r²SCAN.", "r²SCAN": 0.94, "HSE06": 0.89, "DD-PBE0": 0.55, "HISS": 0.15, "HSE06, relaxed": 0.87}, {"member": "cell 1, site 89 (InZn3)", "r²SCAN": 0.41, "HSE06": 0.34, "DD-PBE0": 0.02, "HISS": -0.48}, {"member": "cell 2, site 130 (InZn3)", "r²SCAN": 0.75, "HSE06": 0.79, "DD-PBE0": 0.47, "HISS": 0.0, "HSE06, relaxed": 0.76}, {"member": "cell 2, site 141 (InZn3)", "r²SCAN": -0.31, "HSE06": -0.35, "DD-PBE0": -0.67, "HISS": -1.0, "HSE06, relaxed": -0.38}, {"member": "cell 3, site 77 (In2Zn2)", "note": "The bare vacancy is shallow in r²SCAN.", "r²SCAN": 0.63, "HSE06": 0.71, "DD-PBE0": 0.38, "HISS": 0.24, "HSE06, relaxed": 0.68}, {"member": "cell 4, site 100 (InZn3)", "note": "The bare vacancy is shallow in r²SCAN.", "r²SCAN": 0.02, "HSE06": 0.04, "DD-PBE0": -0.29, "HISS": -0.63, "HSE06, relaxed": 0.02}, {"member": "cell 4, site 120 (In2Zn2)", "note": "The bare vacancy is shallow in r²SCAN.", "r²SCAN": 0.33, "HSE06": 0.34, "DD-PBE0": 0.01, "HISS": -0.29, "HSE06, relaxed": 0.33}, {"member": "cell 5, site 138 (In3Zn)", "note": "The bare vacancy is shallow in r²SCAN.", "r²SCAN": 1.6, "HSE06": 1.46, "DD-PBE0": 1.14, "HISS": 0.78, "HSE06, relaxed": 1.43}, {"member": "cell 5, site 72 (Zn4)", "r²SCAN": -0.03, "HSE06": 0.02, "DD-PBE0": -0.3, "HISS": -0.64, "HSE06, relaxed": -0.01}, {"member": "cell 6, site 104 (Zn4)", "note": "The bare vacancy is shallow in r²SCAN.", "r²SCAN": 1.31, "HSE06": 1.2, "DD-PBE0": 0.87, "HISS": 0.36, "HSE06, relaxed": 1.17}, {"member": "cell 6, site 146 (InZn3)", "r²SCAN": 0.21, "HSE06": 0.18, "DD-PBE0": -0.14, "HISS": -0.47, "HSE06, relaxed": 0.16}, {"member": "cell 7, site 131 (InZn3)", "note": "The bare vacancy is shallow in r²SCAN.", "r²SCAN": 1.18, "HSE06": 1.17, "DD-PBE0": 0.85, "HISS": 0.63, "HSE06, relaxed": 1.14}], "agreement": {"margin": 0.05, "all methods": {"on_each_member's_sign": {"agree": 6, "disagree": 3, "too_close_to_tell": 3}, "on_each_pair's_order": {"agree": 60, "disagree": 4, "too_close_to_tell": 2}}, "HSE06 against r²SCAN": {"on_each_member's_sign": {"agree": 10, "disagree": 0, "too_close_to_tell": 2}, "on_each_pair's_order": {"agree": 63, "disagree": 0, "too_close_to_tell": 3}, "mean_difference": -0.0208, "mean_absolute_difference_as_percent_of_the_mean_size": 8.4, "mean_absolute_difference_in_changes_between_members_as_percent_of_their_mean_size": 11.1}, "DD-PBE0 against r²SCAN": {"on_each_member's_sign": {"agree": 7, "disagree": 1, "too_close_to_tell": 4}, "on_each_pair's_order": {"agree": 63, "disagree": 0, "too_close_to_tell": 3}, "mean_difference": -0.346, "mean_absolute_difference_as_percent_of_the_mean_size": 53.8, "mean_absolute_difference_in_changes_between_members_as_percent_of_their_mean_size": 11.1}, "HISS against r²SCAN": {"on_each_member's_sign": {"agree": 6, "disagree": 3, "too_close_to_tell": 3}, "on_each_pair's_order": {"agree": 60, "disagree": 4, "too_close_to_tell": 2}, "mean_difference": -0.699, "mean_absolute_difference_as_percent_of_the_mean_size": 108.7, "mean_absolute_difference_in_changes_between_members_as_percent_of_their_mean_size": 25.6}, "HSE06, relaxed against r²SCAN": {"on_each_member's_sign": {"agree": 9, "disagree": 0, "too_close_to_tell": 2}, "on_each_pair's_order": {"agree": 53, "disagree": 0, "too_close_to_tell": 2}, "mean_difference": -0.0418, "mean_absolute_difference_as_percent_of_the_mean_size": 8.5, "mean_absolute_difference_in_changes_between_members_as_percent_of_their_mean_size": 10.7}}}, {"quantity": "the energy of filling the same site's vacancy from ½N₂, from charge +2 to −1, with electrons at the conduction edge, in eV", "methods_and_checks": ["Plane-wave PAW DFT in our DFT code, in periodic amorphous cells of about 72 metal atoms that a learned potential quenched and r²SCAN relaxed. r²SCAN found the structures, and the hybrids are single points there. DD-PBE0 has 1/ε∞ of exact exchange, and HISS is a double range-separated hybrid. Each site is an O that was chosen at random, apart from its cell's others. \"HSE06, relaxed\" is no single point, but has each structure converged again in HSE06. At each charge DFT relaxed starting structures about the site. Where a first round of those gave a form of the wanted sort, with an even number of electrons, a learned potential proposed more. The lowest form of that sort was taken, which needn't be the lowest in the cell. Where hops were searched, it then settled, step by step, into any lower minimum that it reaches with its charge kept, either over less than 0.2 eV or, if that minimum is no hop away, by a way no higher than its lowest hop. The film wasn't annealed about it. At −1 it's the ion N³⁻ at the chosen O's site, or within 2.5 Å of it. At 0 that N has one hole, and at +1 it's bonded to a neighbouring O, wherever the two then lie. A lone N with two holes, or one that is bonded to several O, wasn't searched. A single hole counts as trapped if two atoms have at least 0.45 of its spin in r²SCAN, by Hirshfeld's moments. r²SCAN tends to spread a hole, and to distort the film too little about it. It may find none where a hybrid would, and the hybrids' single points may bind one too weakly. That, or a missed form, would make the correlation energy U too low. A formation energy has the Fermi level at the same method's conduction edge, counts N from ½N₂ and O from ½O₂ at rest, and has Kumagai and Oba's correction for a charge's images. A level (q/q′) is the Fermi level at which those charges' lowest forms tie. Unless they say otherwise, levels are counted from the same method's conduction edge in the perfect cell, with its atoms at rest, so a positive one is in the band. The valence edge is that cell's highest filled level, and a level under it means that the holes would rather be in the band. Two charges' forms may lie at different places, and what is calculated from both then includes the energy of that move. A site that has no such form, as one that traps nothing, has no value. At 30 sites of ten such defects in three compositions, r²SCAN's search was repeated with up to twice the starts and other random shakes. Of their 55 forms, 51 kept their energy within 0.05 eV. The other four differed by 0.3 to 0.5 eV (20 to 35% of r²SCAN's mean gap), two each way, so a search can miss a lower form. In cells four times as large, relaxed again in r²SCAN at the lower cutoff and with no new search, 55 formation energies moved by 0.13 eV, and 39 levels by 0.12 (root mean squares; both about 9% of that gap). Those of charged added O, of two holes and of two trapped electrons moved by up to 0.5. At the same structures, 16 r²SCAN levels differed in VASP by 0.04 eV, and 47 formation energies by 0.08 (root mean squares; 3 and 6% of that gap). From each method's conduction edge, 27 two-electron levels of added O, and of N, F or Cl in an O's place, lay on average 0.60 eV higher in r²SCAN than in the RPA with G₀W₀'s edge, and 0.42 higher in HSE06 (20 and 14% of G₀W₀'s gap). DD-PBE0's and HISS's differed from the RPA's by 2 and 4% of it (root mean squares). No energy or level of this defect in an amorphous film was compared with a measurement, so those and their trends with composition are unchecked. In crystals, the enthalpies of making Zn₃N₂, GaN and InN from their metals' oxides and N₂, with O₂ given off, were compared with measured ones, at 298 K and with r²SCAN's harmonic modes. HSE06's were 8% too low (0.39 eV for each N; a root mean square), which misses our bar of 0.2 eV, DD-PBE0's 8%, r²SCAN's 6% and HISS's 3%. HSE06's changes between metals were off by 22% of the measured changes, within our bar of 50%. In crystalline ZnO, the (0/−1) level's depth under the conduction edge was compared with a measured optical threshold. HSE06's was 45% too shallow (0.95 eV), which misses our bar of 0.3 eV, r²SCAN's 72%, DD-PBE0's 30% and HISS's 27%, though a threshold can overstate a level's depth. There HSE06 puts most of the neutral form's hole on N, as is observed. The level's change between oxides is unchecked. HSE06's gap of amorphous InGaZnO₄ is 21% under measured ones, and DD-PBE0's and HISS's are 8 to 9% over."], "members": [{"member": "cell 1, site 129 (In3Zn)", "r²SCAN": 2.21, "HSE06": 1.81, "DD-PBE0": 0.88, "HISS": 0.6, "HSE06, relaxed": 1.74}, {"member": "cell 1, site 89 (InZn3)", "r²SCAN": 0.65, "HSE06": 0.06, "DD-PBE0": -0.88, "HISS": -1.48, "HSE06, relaxed": -0.01}, {"member": "cell 2, site 130 (InZn3)", "r²SCAN": 0.76, "HSE06": 0.35, "DD-PBE0": -0.59, "HISS": -0.91, "HSE06, relaxed": 0.27}, {"member": "cell 2, site 141 (InZn3)", "r²SCAN": -0.78, "HSE06": -1.3, "DD-PBE0": -2.24, "HISS": -2.7}, {"member": "cell 3, site 77 (In2Zn2)", "r²SCAN": 1.16, "HSE06": 0.83, "DD-PBE0": -0.1, "HISS": -0.19, "HSE06, relaxed": 0.77}, {"member": "cell 4, site 100 (InZn3)", "r²SCAN": 0.85, "HSE06": 0.51, "DD-PBE0": -0.43, "HISS": -0.75, "HSE06, relaxed": 0.44}, {"member": "cell 4, site 120 (In2Zn2)", "r²SCAN": 1.0, "HSE06": 0.61, "DD-PBE0": -0.33, "HISS": -0.54, "HSE06, relaxed": 0.57}, {"member": "cell 5, site 138 (In3Zn)", "r²SCAN": 2.56, "HSE06": 1.96, "DD-PBE0": 1.03, "HISS": 0.69, "HSE06, relaxed": 1.92}, {"member": "cell 5, site 72 (Zn4)", "r²SCAN": 0.44, "HSE06": 0.01, "DD-PBE0": -0.93, "HISS": -1.28, "HSE06, relaxed": -0.06}, {"member": "cell 6, site 104 (Zn4)", "r²SCAN": 2.41, "HSE06": 1.92, "DD-PBE0": 0.98, "HISS": 0.4, "HSE06, relaxed": 1.87}, {"member": "cell 6, site 146 (InZn3)", "r²SCAN": 1.33, "HSE06": 0.89, "DD-PBE0": -0.05, "HISS": -0.52, "HSE06, relaxed": 0.84}, {"member": "cell 7, site 131 (InZn3)", "r²SCAN": 2.22, "HSE06": 1.81, "DD-PBE0": 0.88, "HISS": 0.7, "HSE06, relaxed": 1.73}], "agreement": {"margin": 0.05, "all methods": {"on_each_member's_sign": {"agree": 5, "disagree": 7}, "on_each_pair's_order": {"agree": 58, "disagree": 4, "too_close_to_tell": 4}}, "HSE06 against r²SCAN": {"on_each_member's_sign": {"agree": 11, "disagree": 0, "too_close_to_tell": 1}, "on_each_pair's_order": {"agree": 63, "disagree": 0, "too_close_to_tell": 3}, "mean_difference": -0.446, "mean_absolute_difference_as_percent_of_the_mean_size": 32.7, "mean_absolute_difference_in_changes_between_members_as_percent_of_their_mean_size": 9.0}, "DD-PBE0 against r²SCAN": {"on_each_member's_sign": {"agree": 5, "disagree": 6, "too_close_to_tell": 1}, "on_each_pair's_order": {"agree": 62, "disagree": 0, "too_close_to_tell": 4}, "mean_difference": -1.38, "mean_absolute_difference_as_percent_of_the_mean_size": 101.3, "mean_absolute_difference_in_changes_between_members_as_percent_of_their_mean_size": 9.1}, "HISS against r²SCAN": {"on_each_member's_sign": {"agree": 5, "disagree": 7}, "on_each_pair's_order": {"agree": 59, "disagree": 4, "too_close_to_tell": 3}, "mean_difference": -1.73, "mean_absolute_difference_as_percent_of_the_mean_size": 127.0, "mean_absolute_difference_in_changes_between_members_as_percent_of_their_mean_size": 23.9}, "HSE06, relaxed against r²SCAN": {"on_each_member's_sign": {"agree": 9, "disagree": 1, "too_close_to_tell": 1}, "on_each_pair's_order": {"agree": 52, "disagree": 0, "too_close_to_tell": 3}, "mean_difference": -0.501, "mean_absolute_difference_as_percent_of_the_mean_size": 35.3, "mean_absolute_difference_in_changes_between_members_as_percent_of_their_mean_size": 10.6}}}]}